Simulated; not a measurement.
{"material": "Cl in Pd at 550 K", "family": "solutes at the grain boundaries of liners, plugs and other chip metals", "design": {"metal": "Pd", "solute": "Cl", "kelvin": 550}, "subject": "A solute's segregation to high-angle grain boundaries of a metal", "method": "The DFT code: r²SCAN with PAW at 420 eV and Gaussian smearing of 0.2 eV, extrapolated to none, with spin where the host is Co, and a starting spin on solutes that may keep one. One solute lies in a crystal of 96 to 128 atoms, or at one of three high-angle boundaries in a periodic bicrystal of 80 to 112. The learned potential PET-OMat (or PET-MAD, for Ti, and for O and F in Co, Mo and W) picks up to four sites at each, and DFT relaxes them. The boundaries' widths, the harmonic vibrations and the thermal expansion come from such a potential. White and Coghlan's isotherm combines the sites. Each energy is corrected, from DFT's stress, for the strain that the cell would release if the grain could swell or the boundary widen. The boundary's stiffness is the potential's.", "check_against_measurements": {"summary": "No usable free energy of one solute was found measured in any of these metals, so the checks are on others. On fourteen pairs in Cu, Ni, Al, Pt and Nb, the change between two solutes was 0.28 eV off, against 0.46 for predicting no change, and on ten in Fe it was 0.55 against 0.35, mostly since P and S were 1.1 and 0.7 eV too strong, with nearly every large change in the right direction. The measured values were about 0.6 of ours, so the error grows with the strength. Four pairs in hcp metals were checked, which is too few for a verdict. Ca and Y in Mg (−0.37 and −0.25 eV) were near the −0.32 and −0.27 that we derived from single boundaries' profiles (Mouhib 2024, whose own value from the peak is about −0.16, and Robson 2016). Co and Cr in Zr were too strong by 1.2 and 0.5 eV, against tracer diffusion's −0.07 and 0 (Corvalán Moya 2007), and the cause is unchecked. In an as-grown Ru film, which needn't be at equilibrium, one impurity that segregates in our calculation wasn't enriched at the boundaries (Wang and co-workers). Nothing checks the deepest site or the added volume, and the clean boundaries' energies, which the reports print, failed a check against hot metals, by threefold in W and Mo.", "properties": {"free energy of segregation to the boundaries": {"bar": "unchecked", "least_change_taken_as_resolved": "0.7 eV"}}, "failed": {"a clean boundary's energy": "an error in a change of 0.60 in the logarithm, against a bar of 0.30 and 0.50 for predicting no change"}}, "limits": "Three ordered boundaries stand for a polycrystal's. The sites fill independently, so solutes neither attract nor repel one another, beyond their own images 5 to 10 Å away. Whether the solute would dissolve or precipitate isn't tested. A site is set aside if the boundary rebuilds around it and stays so without the solute. In the small cell one grain can slide about 1 Å towards a solute. Such sites are kept, and their number is rough. A solute with no preference comes out near −0.05 eV, since the sites that are counted can make several monolayers. The boundaries in Ti, hcp Co and Au include twins or other boundaries of low energy, since some that are more general rebuild in the potential. r²SCAN in the DFT code gives hcp Co a fault of −75 mJ/m², against a measured 27 (Korner 1983), and magnetises Pd, which is held nonmagnetic here. The causes are unchecked. A solute with spin starts from one state in each cell, and no lower one is sought. In test cells of non-magnetic metals, of which only Cu's had a grain boundary, other starts lowered none by more than 0.13 eV, except Co in Au (0.7 eV). At the twist boundaries of Ti and hcp Co, the k-mesh lacks some of the cell's symmetry along its long axis, which the DFT code may warn of. The effect wasn't measured.", "values": [{"property": "volume that one dissolved atom adds", "value": 4.387, "unit": "Å³"}, {"property": "free energy of segregation to the boundaries", "value": -0.849, "unit": "eV"}, {"property": "segregation energy at the deepest site that was calculated", "value": -1.188, "unit": "eV"}], "free_energy_of_segregation_eV_by_kelvin": {"400": -0.913, "500": -0.87, "600": -0.828, "700": -0.789, "800": -0.753, "900": -0.719}, "report": "Pd is fcc here, with a = 3.908 Å and a bulk modulus of 184 GPa.\nIn the grain, Cl (in place of one Pd, 12 neighbours at 2.50–3.11 Å and the next at 3.60) changes the volume by +4.39 Å³, or +29% of one Pd atom's. The learned potential PET-OMat relaxed that cell, and r²SCAN relaxed it further.\nThe energy to move one Cl from the grain to each site, without vibrations, so that a negative one attracts it. The learned potential PET-OMat picked and first relaxed these sites, and r²SCAN in the DFT code relaxed them further wherever its forces asked for that. A site's number names a place in that clean boundary, and is the same for every solute in this metal. Its count can take in other sites that are nearly alike.\n  Σ5(210) tilt, clean 0.96 J/m² at 0 K:\n    -1.19 eV, counted as 11.7 sites/nm² (in place of one Pd, 0.5 Å from site 2, 5 neighbours at 2.33–2.63 Å and the next at 2.89)\n    -1.00 eV, counted as 5.9 sites/nm² (interstitial, 5 neighbours at 2.31–2.39 Å and the next at 3.03)\n    -0.98 eV, counted as 5.9 sites/nm² (in place of one Pd, 0.9 Å from site 3, 6 neighbours at 2.47–2.85 Å and the next at 3.23)\n  Σ9(221) tilt, clean 0.80 J/m² at 0 K:\n    -0.84 eV, counted as 8.7 sites/nm² (in place of one Pd, 0.5 Å from site 1, with like sites only 2.76 Å apart, 10 neighbours at 2.37–3.09 Å and the next at 3.45)\n    -0.82 eV, counted as 4.4 sites/nm² (in place of one Pd, 0.6 Å from site 2, with like sites only 2.76 Å apart, 3 neighbours at 2.36–2.49 Å and the next at 2.72)\n    -0.77 eV, counted as 4.4 sites/nm² (in place of one Pd, 0.6 Å from site 3, with like sites only 2.76 Å apart, 3 neighbours at 2.36–2.51 Å and the next at 2.71)\n    -0.59 eV, counted as 8.7 sites/nm² (interstitial, with like sites only 2.75 Å apart, 8 neighbours at 2.32–2.78 Å and the next at 3.46)\n  Σ5(100) twist, clean 0.73 J/m² at 0 K:\n    -0.99 eV, counted as 21.0 sites/nm² (in place of one Pd, 0.6 Å from site 1, with like sites only 2.55 Å apart, 4 neighbours at 2.33–2.54 Å and the next at 2.86)\n    -0.75 eV, counted as 5.2 sites/nm² (in place of one Pd, 0.6 Å from site 2, 4 neighbours at 2.54 Å and the next at 2.99)\n    -0.61 eV, counted as 21.0 sites/nm² (interstitial, with like sites only 2.42 Å apart, 6 neighbours at 2.33–2.66 Å and the next at 3.10)\nTo the three boundaries together, at 550 K and a quarter of a monolayer, the free energy of segregation is -0.85 eV. It would be -1.07 without the vibrations and thermal expansion, which are the learned potential's, on the structures that it relaxed.", "cells": [{"cell": "clean grain", "k_mesh": [3, 3, 3], "energy_eV": -754459.208143513, "stress_GPa": [[-0.0873, -0.0, -0.0], [-0.0, -0.0873, 0.0], [-0.0, 0.0, -0.0873]], "total_site_moment_bohr_magnetons": 0.0, "start_made_by": "the ideal lattice", "start_angstrom": {"symbols": ["Pd", "Pd", "Pd", "Pd", "Pd", "Pd", "Pd", "Pd", "Pd", "Pd", "Pd", "Pd", "Pd", "Pd", "Pd", "Pd", "Pd", "Pd", "Pd", "Pd", "Pd", "Pd", "Pd", "Pd", "Pd", "Pd", "Pd", "Pd", "Pd", "Pd", "Pd", "Pd", "Pd", "Pd", "Pd", "Pd", "Pd", "Pd", "Pd", "Pd", "Pd", "Pd", "Pd", "Pd", "Pd", "Pd", "Pd", "Pd", "Pd", "Pd", "Pd", "Pd", "Pd", "Pd", "Pd", "Pd", "Pd", "Pd", "Pd", "Pd", "Pd", "Pd", "Pd", "Pd", "Pd", "Pd", "Pd", "Pd", "Pd", "Pd", "Pd", "Pd", "Pd", "Pd", "Pd", "Pd", "Pd", "Pd", "Pd", "Pd", "Pd", "Pd", "Pd", "Pd", "Pd", "Pd", "Pd", "Pd", "Pd", "Pd", "Pd", "Pd", "Pd", "Pd", "Pd", "Pd", "Pd", "Pd", "Pd", "Pd", "Pd", "Pd", "Pd", "Pd", "Pd", "Pd", "Pd", "Pd"], "cell": [[11.7243, 0.0, 0.0], [0.0, 11.7243, 0.0], [0.0, 0.0, 11.7243]], "positions": [[0.0, 0.0, 0.0], [0.0, 1.95405, 1.95405], [1.95405, 0.0, 1.95405], [1.95405, 1.95405, 0.0], [0.0, 0.0, 3.9081], [0.0, 1.95405, 5.86215], [1.95405, 0.0, 5.86215], [1.95405, 1.95405, 3.9081], [0.0, 0.0, 7.8162], [0.0, 1.95405, 9.77025], [1.95405, 0.0, 9.77025], [1.95405, 1.95405, 7.8162], [0.0, 3.9081, 0.0], [0.0, 5.86215, 1.95405], [1.95405, 3.9081, 1.95405], [1.95405, 5.86215, 0.0], [0.0, 3.9081, 3.9081], [0.0, 5.86215, 5.86215], [1.95405, 3.9081, 5.86215], [1.95405, 5.86215, 3.9081], [0.0, 3.9081, 7.8162], [0.0, 5.86215, 9.77025], [1.95405, 3.9081, 9.77025], [1.95405, 5.86215, 7.8162], [0.0, 7.8162, 0.0], [0.0, 9.77025, 1.95405], [1.95405, 7.8162, 1.95405], [1.95405, 9.77025, 0.0], [0.0, 7.8162, 3.9081], [0.0, 9.77025, 5.86215], [1.95405, 7.8162, 5.86215], [1.95405, 9.77025, 3.9081], [0.0, 7.8162, 7.8162], [0.0, 9.77025, 9.77025], [1.95405, 7.8162, 9.77025], [1.95405, 9.77025, 7.8162], [3.9081, 0.0, 0.0], [3.9081, 1.95405, 1.95405], [5.86215, 0.0, 1.95405], [5.86215, 1.95405, 0.0], [3.9081, 0.0, 3.9081], [3.9081, 1.95405, 5.86215], [5.86215, 0.0, 5.86215], [5.86215, 1.95405, 3.9081], [3.9081, 0.0, 7.8162], [3.9081, 1.95405, 9.77025], [5.86215, 0.0, 9.77025], [5.86215, 1.95405, 7.8162], [3.9081, 3.9081, 0.0], [3.9081, 5.86215, 1.95405], [5.86215, 3.9081, 1.95405], [5.86215, 5.86215, 0.0], [3.9081, 3.9081, 3.9081], [3.9081, 5.86215, 5.86215], [5.86215, 3.9081, 5.86215], [5.86215, 5.86215, 3.9081], [3.9081, 3.9081, 7.8162], [3.9081, 5.86215, 9.77025], [5.86215, 3.9081, 9.77025], [5.86215, 5.86215, 7.8162], [3.9081, 7.8162, 0.0], [3.9081, 9.77025, 1.95405], [5.86215, 7.8162, 1.95405], [5.86215, 9.77025, 0.0], [3.9081, 7.8162, 3.9081], [3.9081, 9.77025, 5.86215], [5.86215, 7.8162, 5.86215], [5.86215, 9.77025, 3.9081], [3.9081, 7.8162, 7.8162], [3.9081, 9.77025, 9.77025], [5.86215, 7.8162, 9.77025], [5.86215, 9.77025, 7.8162], [7.8162, 0.0, 0.0], [7.8162, 1.95405, 1.95405], [9.77025, 0.0, 1.95405], [9.77025, 1.95405, 0.0], [7.8162, 0.0, 3.9081], [7.8162, 1.95405, 5.86215], [9.77025, 0.0, 5.86215], [9.77025, 1.95405, 3.9081], [7.8162, 0.0, 7.8162], [7.8162, 1.95405, 9.77025], [9.77025, 0.0, 9.77025], [9.77025, 1.95405, 7.8162], [7.8162, 3.9081, 0.0], [7.8162, 5.86215, 1.95405], [9.77025, 3.9081, 1.95405], [9.77025, 5.86215, 0.0], [7.8162, 3.9081, 3.9081], [7.8162, 5.86215, 5.86215], [9.77025, 3.9081, 5.86215], [9.77025, 5.86215, 3.9081], [7.8162, 3.9081, 7.8162], [7.8162, 5.86215, 9.77025], [9.77025, 3.9081, 9.77025], [9.77025, 5.86215, 7.8162], [7.8162, 7.8162, 0.0], [7.8162, 9.77025, 1.95405], [9.77025, 7.8162, 1.95405], [9.77025, 9.77025, 0.0], [7.8162, 7.8162, 3.9081], [7.8162, 9.77025, 5.86215], [9.77025, 7.8162, 5.86215], [9.77025, 9.77025, 3.9081], [7.8162, 7.8162, 7.8162], [7.8162, 9.77025, 9.77025], [9.77025, 7.8162, 9.77025], [9.77025, 9.77025, 7.8162]]}, "relaxed_by_dft_angstrom": {"symbols": ["Pd", "Pd", "Pd", "Pd", "Pd", "Pd", "Pd", "Pd", "Pd", "Pd", "Pd", "Pd", "Pd", "Pd", "Pd", "Pd", "Pd", "Pd", "Pd", "Pd", "Pd", "Pd", "Pd", "Pd", "Pd", "Pd", "Pd", "Pd", "Pd", "Pd", "Pd", "Pd", "Pd", "Pd", "Pd", "Pd", "Pd", "Pd", "Pd", "Pd", "Pd", "Pd", "Pd", "Pd", "Pd", "Pd", "Pd", "Pd", "Pd", "Pd", "Pd", "Pd", "Pd", "Pd", "Pd", "Pd", "Pd", "Pd", "Pd", "Pd", "Pd", "Pd", "Pd", "Pd", "Pd", "Pd", "Pd", "Pd", "Pd", "Pd", "Pd", "Pd", "Pd", "Pd", "Pd", "Pd", "Pd", "Pd", "Pd", "Pd", "Pd", "Pd", "Pd", "Pd", "Pd", "Pd", "Pd", "Pd", "Pd", "Pd", "Pd", "Pd", "Pd", "Pd", "Pd", "Pd", "Pd", "Pd", "Pd", "Pd", "Pd", "Pd", "Pd", "Pd", "Pd", "Pd", "Pd", "Pd"], "cell": [[11.7243, 0.0, 0.0], [0.0, 11.7243, 0.0], [0.0, 0.0, 11.7243]], "positions": [[0.0, 0.0, 0.0], [0.0, 1.95405, 1.95405], [1.95405, 0.0, 1.95405], [1.95405, 1.95405, 0.0], [0.0, 0.0, 3.9081], [0.0, 1.95405, 5.86215], [1.95405, 0.0, 5.86215], [1.95405, 1.95405, 3.9081], [0.0, 0.0, 7.8162], [0.0, 1.95405, 9.77025], [1.95405, 0.0, 9.77025], [1.95405, 1.95405, 7.8162], [0.0, 3.9081, 0.0], [0.0, 5.86215, 1.95405], [1.95405, 3.9081, 1.95405], [1.95405, 5.86215, 0.0], [0.0, 3.9081, 3.9081], [0.0, 5.86215, 5.86215], [1.95405, 3.9081, 5.86215], [1.95405, 5.86215, 3.9081], [0.0, 3.9081, 7.8162], [0.0, 5.86215, 9.77025], [1.95405, 3.9081, 9.77025], [1.95405, 5.86215, 7.8162], [0.0, 7.8162, 0.0], [0.0, 9.77025, 1.95405], [1.95405, 7.8162, 1.95405], [1.95405, 9.77025, 0.0], [0.0, 7.8162, 3.9081], [0.0, 9.77025, 5.86215], [1.95405, 7.8162, 5.86215], [1.95405, 9.77025, 3.9081], [0.0, 7.8162, 7.8162], [0.0, 9.77025, 9.77025], [1.95405, 7.8162, 9.77025], [1.95405, 9.77025, 7.8162], [3.9081, 0.0, 0.0], [3.9081, 1.95405, 1.95405], [5.86215, 0.0, 1.95405], [5.86215, 1.95405, 0.0], [3.9081, 0.0, 3.9081], [3.9081, 1.95405, 5.86215], [5.86215, 0.0, 5.86215], [5.86215, 1.95405, 3.9081], [3.9081, 0.0, 7.8162], [3.9081, 1.95405, 9.77025], [5.86215, 0.0, 9.77025], [5.86215, 1.95405, 7.8162], [3.9081, 3.9081, 0.0], [3.9081, 5.86215, 1.95405], [5.86215, 3.9081, 1.95405], [5.86215, 5.86215, 0.0], [3.9081, 3.9081, 3.9081], [3.9081, 5.86215, 5.86215], [5.86215, 3.9081, 5.86215], [5.86215, 5.86215, 3.9081], [3.9081, 3.9081, 7.8162], [3.9081, 5.86215, 9.77025], [5.86215, 3.9081, 9.77025], [5.86215, 5.86215, 7.8162], [3.9081, 7.8162, 0.0], [3.9081, 9.77025, 1.95405], [5.86215, 7.8162, 1.95405], [5.86215, 9.77025, 0.0], [3.9081, 7.8162, 3.9081], [3.9081, 9.77025, 5.86215], [5.86215, 7.8162, 5.86215], [5.86215, 9.77025, 3.9081], [3.9081, 7.8162, 7.8162], [3.9081, 9.77025, 9.77025], [5.86215, 7.8162, 9.77025], [5.86215, 9.77025, 7.8162], [7.8162, 0.0, 0.0], [7.8162, 1.95405, 1.95405], [9.77025, 0.0, 1.95405], [9.77025, 1.95405, 0.0], [7.8162, 0.0, 3.9081], [7.8162, 1.95405, 5.86215], [9.77025, 0.0, 5.86215], [9.77025, 1.95405, 3.9081], [7.8162, 0.0, 7.8162], [7.8162, 1.95405, 9.77025], [9.77025, 0.0, 9.77025], [9.77025, 1.95405, 7.8162], [7.8162, 3.9081, 0.0], [7.8162, 5.86215, 1.95405], [9.77025, 3.9081, 1.95405], [9.77025, 5.86215, 0.0], [7.8162, 3.9081, 3.9081], [7.8162, 5.86215, 5.86215], [9.77025, 3.9081, 5.86215], [9.77025, 5.86215, 3.9081], [7.8162, 3.9081, 7.8162], [7.8162, 5.86215, 9.77025], [9.77025, 3.9081, 9.77025], [9.77025, 5.86215, 7.8162], [7.8162, 7.8162, 0.0], [7.8162, 9.77025, 1.95405], [9.77025, 7.8162, 1.95405], [9.77025, 9.77025, 0.0], [7.8162, 7.8162, 3.9081], [7.8162, 9.77025, 5.86215], [9.77025, 7.8162, 5.86215], [9.77025, 9.77025, 3.9081], [7.8162, 7.8162, 7.8162], [7.8162, 9.77025, 9.77025], [9.77025, 7.8162, 9.77025], [9.77025, 9.77025, 7.8162]]}}, {"cell": "grain with one Cl", "site": "in place of one Pd, 12 neighbours at 2.50–3.11 Å and the next at 3.60", "energy_from_the_grain_eV": 0.0, "k_mesh": [3, 3, 3], "energy_eV": -748555.7309071912, "stress_GPa": [[-0.5957, -0.0141, -0.0162], [-0.0141, -0.5832, 0.0105], [-0.0162, 0.0105, -0.5896]], "total_site_moment_bohr_magnetons": 0.0, "start_made_by": "relaxation in the learned potential PET-OMat", "start_angstrom": {"symbols": ["Cl", "Pd", "Pd", "Pd", "Pd", "Pd", "Pd", "Pd", "Pd", "Pd", "Pd", "Pd", "Pd", "Pd", "Pd", "Pd", "Pd", "Pd", "Pd", "Pd", "Pd", "Pd", "Pd", "Pd", "Pd", "Pd", "Pd", "Pd", "Pd", "Pd", "Pd", "Pd", "Pd", "Pd", "Pd", "Pd", "Pd", "Pd", "Pd", "Pd", "Pd", "Pd", "Pd", "Pd", "Pd", "Pd", "Pd", "Pd", "Pd", "Pd", "Pd", "Pd", "Pd", "Pd", "Pd", "Pd", "Pd", "Pd", "Pd", "Pd", "Pd", "Pd", "Pd", "Pd", "Pd", "Pd", "Pd", "Pd", "Pd", "Pd", "Pd", "Pd", "Pd", "Pd", "Pd", "Pd", "Pd", "Pd", "Pd", "Pd", "Pd", "Pd", "Pd", "Pd", "Pd", "Pd", "Pd", "Pd", "Pd", "Pd", "Pd", "Pd", "Pd", "Pd", "Pd", "Pd", "Pd", "Pd", "Pd", "Pd", "Pd", "Pd", "Pd", "Pd", "Pd", "Pd", "Pd", "Pd"], "cell": [[11.7243, 0.0, 0.0], [0.0, 11.7243, 0.0], [0.0, 0.0, 11.7243]], "positions": [[0.444358, -0.156185, -0.196295], [-0.014778, 1.965952, 1.971484], [1.978845, 0.010459, 2.003023], [1.979677, 1.995122, 0.015562], [-0.007778, 0.004392, 3.911539], [-0.009237, 1.960383, 5.867821], [1.94911, 0.005929, 5.86924], [1.946469, 1.967006, 3.922479], [-0.01015, 0.006945, 7.816536], [-0.020216, 1.978234, 9.757663], [2.025066, 0.017533, 9.704033], [1.951464, 1.980316, 7.806733], [-0.007563, 3.905817, 0.008619], [-0.008737, 5.864433, 1.963505], [1.945974, 3.917561, 1.971399], [1.94767, 5.86554, 0.010036], [-0.010434, 3.921302, 3.924833], [-0.012034, 5.867429, 5.87219], [1.948085, 3.919431, 5.866741], [1.947829, 5.863272, 3.922263], [-0.011371, 3.922129, 7.816096], [-0.009145, 5.865565, 9.779582], [1.949355, 3.920093, 9.771687], [1.947595, 5.865734, 7.820032], [-0.009743, 7.817021, 0.01097], [-0.019353, 9.757374, 1.982969], [1.949368, 7.806108, 1.981916], [2.014202, 9.713647, 0.023275], [-0.010821, 7.810737, 3.92667], [-0.009414, 9.774447, 5.86882], [1.947768, 7.814653, 5.869068], [1.949183, 9.767611, 3.924633], [-0.012326, 7.81781, 7.822162], [-0.027651, 9.750803, 9.75173], [1.953435, 7.80764, 9.765928], [1.954632, 9.759155, 7.808335], [3.932213, 0.007859, 0.011675], [3.915153, 1.967553, 1.973322], [5.862879, 0.006446, 1.968696], [5.862881, 1.964584, 0.01097], [3.912273, 0.006909, 3.928666], [3.90631, 1.965942, 5.867535], [5.859735, 0.007076, 5.867517], [5.86293, 1.963312, 3.917763], [3.913848, 0.008502, 7.811049], [3.92522, 1.982535, 9.769746], [5.861021, 0.006656, 9.773894], [5.862558, 1.966, 7.819156], [3.909743, 3.922442, 0.011744], [3.904291, 5.86434, 1.968583], [5.861977, 3.913989, 1.966671], [5.85786, 5.864403, 0.01205], [3.906567, 3.915896, 3.919019], [3.907292, 5.86545, 5.868724], [5.86273, 3.915427, 5.867522], [5.862264, 5.864603, 3.917365], [3.908632, 3.92088, 7.81812], [3.906347, 5.864806, 9.776239], [5.864463, 3.9191, 9.776838], [5.862297, 5.865176, 7.820835], [3.909956, 7.810345, 0.013053], [3.922969, 9.767269, 1.98491], [5.861565, 7.815969, 1.968427], [5.8612, 9.769889, 0.011137], [3.907764, 7.814318, 3.922894], [3.90769, 9.770208, 5.867993], [5.862407, 7.815971, 5.868528], [5.864736, 9.77154, 3.921469], [3.909595, 7.811899, 7.816782], [3.927773, 9.756417, 9.762259], [5.862538, 7.812706, 9.776053], [5.863064, 9.770237, 7.817265], [7.814695, 0.005417, 0.009807], [7.816294, 1.956627, 1.96096], [9.767149, 0.006173, 1.956099], [9.764815, 1.952532, 0.010729], [7.807169, 0.006318, 3.921549], [7.81305, 1.962266, 5.866396], [9.76209, 0.005499, 5.86727], [9.765392, 1.955538, 3.913285], [7.799262, 0.006647, 7.811948], [7.809875, 1.962062, 9.78036], [9.737481, 0.00989, 9.768562], [9.757747, 1.95942, 7.819162], [7.806886, 3.918373, 0.011145], [7.813576, 5.863469, 1.965133], [9.76578, 3.909635, 1.959202], [9.763628, 5.864112, 0.009593], [7.815579, 3.91167, 3.914393], [7.814317, 5.865363, 5.868767], [9.761505, 3.912153, 5.868958], [9.761907, 5.865234, 3.915386], [7.813402, 3.913974, 7.822472], [7.810947, 5.863405, 9.778251], [9.759862, 3.912502, 9.782141], [9.761032, 5.86665, 7.826273], [7.800632, 7.808695, 0.010968], [7.811244, 9.776396, 1.965061], [9.759895, 7.816701, 1.962644], [9.741772, 9.767551, 0.014437], [7.813792, 7.818181, 3.916425], [7.811018, 9.772603, 5.866496], [9.761023, 7.821118, 5.870603], [9.760687, 9.777547, 3.915862], [7.811113, 7.817601, 7.822394], [7.805646, 9.772937, 9.777881], [9.752756, 7.814983, 9.781241], [9.751708, 9.776486, 7.817585]]}, "relaxed_by_dft_angstrom": {"symbols": ["Cl", "Pd", "Pd", "Pd", "Pd", "Pd", "Pd", "Pd", "Pd", "Pd", "Pd", "Pd", "Pd", "Pd", "Pd", "Pd", "Pd", "Pd", "Pd", "Pd", "Pd", "Pd", "Pd", "Pd", "Pd", "Pd", "Pd", "Pd", "Pd", "Pd", "Pd", "Pd", "Pd", "Pd", "Pd", "Pd", "Pd", "Pd", "Pd", "Pd", "Pd", "Pd", "Pd", "Pd", "Pd", "Pd", "Pd", "Pd", "Pd", "Pd", "Pd", "Pd", "Pd", "Pd", "Pd", "Pd", "Pd", "Pd", "Pd", "Pd", "Pd", "Pd", "Pd", "Pd", "Pd", "Pd", "Pd", "Pd", "Pd", "Pd", "Pd", "Pd", "Pd", "Pd", "Pd", "Pd", "Pd", "Pd", "Pd", "Pd", "Pd", "Pd", "Pd", "Pd", "Pd", "Pd", "Pd", "Pd", "Pd", "Pd", "Pd", "Pd", "Pd", "Pd", "Pd", "Pd", "Pd", "Pd", "Pd", "Pd", "Pd", "Pd", "Pd", "Pd", "Pd", "Pd", "Pd", "Pd"], "cell": [[11.7243, 0.0, 0.0], [0.0, 11.7243, 0.0], [0.0, 0.0, 11.7243]], "positions": [[0.32583, -0.121772, -0.161575], [-0.004192, 1.965235, 1.969966], [1.984665, 0.008931, 1.999192], [1.987301, 1.995075, 0.014691], [-0.005338, 0.005049, 3.912139], [-0.009269, 1.961635, 5.868678], [1.949458, 0.00603, 5.870363], [1.949953, 1.968988, 3.925851], [-0.007797, 0.00564, 7.816295], [-0.009828, 1.982103, 9.755212], [2.009478, 0.011998, 9.721059], [1.954871, 1.978878, 7.807346], [-0.005022, 3.906935, 0.00895], [-0.008959, 5.864728, 1.965085], [1.949776, 3.921685, 1.973943], [1.948728, 5.866264, 0.010321], [-0.010735, 3.91766, 3.921739], [-0.014107, 5.867395, 5.871751], [1.948145, 3.92116, 5.867941], [1.947886, 5.864538, 3.924499], [-0.011184, 3.918738, 7.819873], [-0.008764, 5.865778, 9.777864], [1.954845, 3.925336, 9.76923], [1.949444, 5.865139, 7.815784], [-0.007127, 7.815418, 0.009775], [-0.00831, 9.75571, 1.983433], [1.95301, 7.805505, 1.98142], [2.003266, 9.724136, 0.017439], [-0.011081, 7.815214, 3.923019], [-0.009127, 9.773054, 5.869696], [1.94926, 7.811417, 5.868544], [1.95347, 9.765795, 3.928804], [-0.011548, 7.816796, 7.821243], [-0.015932, 9.736213, 9.739356], [1.959153, 7.80325, 9.763801], [1.959484, 9.757919, 7.805805], [3.923031, 0.006698, 0.011639], [3.916401, 1.970769, 1.976246], [5.861356, 0.006251, 1.967218], [5.860996, 1.962765, 0.010897], [3.908798, 0.00716, 3.925677], [3.90797, 1.964112, 5.868829], [5.857413, 0.007808, 5.869718], [5.863864, 1.961489, 3.918458], [3.906126, 0.007404, 7.819692], [3.921998, 1.979937, 9.76819], [5.858706, 0.006228, 9.775927], [5.861874, 1.963306, 7.820301], [3.907878, 3.920727, 0.011953], [3.906639, 5.865563, 1.967639], [5.863304, 3.914611, 1.965526], [5.856644, 5.86633, 0.012814], [3.909536, 3.917159, 3.920666], [3.911864, 5.864124, 5.867159], [5.866246, 3.913519, 5.866783], [5.866108, 5.86389, 3.916099], [3.912612, 3.921012, 7.816047], [3.91099, 5.865255, 9.776085], [5.863808, 3.918474, 9.778479], [5.865683, 5.863868, 7.819685], [3.904825, 7.816524, 0.012209], [3.920174, 9.764997, 1.982997], [5.861606, 7.817187, 1.96677], [5.858872, 9.771908, 0.010886], [3.911653, 7.812899, 3.92353], [3.911114, 9.771216, 5.868538], [5.865837, 7.815837, 5.866708], [5.864157, 9.773935, 3.92132], [3.914837, 7.809394, 7.813549], [3.923986, 9.75753, 9.763], [5.861855, 7.813149, 9.777234], [5.861864, 9.772092, 7.81727], [7.81841, 0.004537, 0.00875], [7.817305, 1.955085, 1.959308], [9.770572, 0.004118, 1.95712], [9.767873, 1.954745, 0.008189], [7.810295, 0.006491, 3.917656], [7.812132, 1.959551, 5.867177], [9.761683, 0.005838, 5.868009], [9.766584, 1.95531, 3.911874], [7.803593, 0.006604, 7.818485], [7.810417, 1.959866, 9.780684], [9.748696, 0.005169, 9.76473], [9.757823, 1.961114, 7.820278], [7.809351, 3.914496, 0.011076], [7.812873, 5.864181, 1.963059], [9.766779, 3.908066, 1.959306], [9.762654, 5.864327, 0.010137], [7.817776, 3.909188, 3.91231], [7.815702, 5.863943, 5.866963], [9.761535, 3.911612, 5.868597], [9.76199, 5.864957, 3.914759], [7.813622, 3.912278, 7.823494], [7.808102, 5.863565, 9.780256], [9.759747, 3.913509, 9.781071], [9.760217, 5.865411, 7.825202], [7.804673, 7.815175, 0.011255], [7.812275, 9.777169, 1.962974], [9.760497, 7.818149, 1.963906], [9.752189, 9.763891, 0.009279], [7.814713, 7.820066, 3.914612], [7.808486, 9.775354, 5.866513], [9.76022, 7.820659, 5.869013], [9.761584, 9.777267, 3.916091], [7.809906, 7.816936, 7.821125], [7.805242, 9.77262, 9.777317], [9.75081, 7.811673, 9.777303], [9.750147, 9.77216, 7.815041]]}}, {"cell": "clean Σ5(210) tilt boundary", "k_mesh": [4, 4, 2], "energy_eV": -614736.0621304845, "stress_GPa": [[2.4553, -0.009, 0.0613], [-0.009, 2.2455, 0.0176], [0.0613, 0.0176, -0.5007]], "total_site_moment_bohr_magnetons": 0.0, "start_made_by": "relaxation in the learned potential PET-OMat", "start_angstrom": {"symbols": ["Pd", "Pd", "Pd", "Pd", "Pd", "Pd", "Pd", "Pd", "Pd", "Pd", "Pd", "Pd", "Pd", "Pd", "Pd", "Pd", "Pd", "Pd", "Pd", "Pd", "Pd", "Pd", "Pd", "Pd", "Pd", "Pd", "Pd", "Pd", "Pd", "Pd", "Pd", "Pd", "Pd", "Pd", "Pd", "Pd", "Pd", "Pd", "Pd", "Pd", "Pd", "Pd", "Pd", "Pd", "Pd", "Pd", "Pd", "Pd", "Pd", "Pd", "Pd", "Pd", "Pd", "Pd", "Pd", "Pd", "Pd", "Pd", "Pd", "Pd", "Pd", "Pd", "Pd", "Pd", "Pd", "Pd", "Pd", "Pd", "Pd", "Pd", "Pd", "Pd", "Pd", "Pd", "Pd", "Pd", "Pd", "Pd", "Pd", "Pd", "Pd", "Pd", "Pd", "Pd", "Pd", "Pd", "Pd", "Pd"], "cell": [[7.8162, 0.0, 0.0], [0.0, 8.738777, 0.0], [-1.921483, 1.092347, 19.982565]], "positions": [[0.003328, 1.117722, 15.437052], [1.962753, 2.862383, 16.657819], [0.008077, 4.580934, 17.268816], [0.009167, 1.916829, 18.228467], [1.964155, 3.718393, 19.146506], [5.872721, 1.090583, 19.993841], [1.932519, 1.739813, 0.858611], [3.887507, 3.541377, 1.77665], [3.888597, 0.877273, 2.736301], [1.933921, 2.595823, 3.347298], [1.939297, 8.709873, 4.568064], [1.952086, 2.765202, 14.203869], [3.906492, 4.481781, 13.620165], [-0.002989, 1.815455, 12.638717], [1.949822, 3.610019, 11.7161], [1.949211, 0.979267, 10.899016], [-0.005713, 2.729103, 10.002558], [1.947464, 4.47894, 9.1061], [1.946852, 1.848188, 8.289016], [3.899663, 3.642751, 7.3664], [-0.009818, 0.976425, 6.384951], [1.944588, 2.693004, 5.801248], [1.957378, 5.48711, 15.437052], [3.916803, 7.231772, 16.657819], [1.962127, 8.950322, 17.268816], [1.963217, 6.286218, 18.228467], [3.918205, 8.087782, 19.146506], [0.010571, 5.459971, 19.993841], [3.886569, 6.109202, 0.858611], [5.841557, 7.910766, 1.77665], [5.842647, 5.246661, 2.736301], [3.887971, 6.965212, 3.347298], [3.893347, 4.340485, 4.568064], [3.906136, 7.134591, 14.203869], [5.860542, 8.85117, 13.620165], [1.951061, 6.184844, 12.638717], [3.903872, 7.979407, 11.7161], [3.903261, 5.348656, 10.899016], [1.948337, 7.098492, 10.002558], [3.901514, 8.848328, 9.1061], [3.900902, 6.217576, 8.289016], [5.853713, 8.01214, 7.3664], [1.944232, 5.345814, 6.384951], [3.898638, 7.062393, 5.801248], [3.911428, 1.117722, 15.437052], [5.870853, 2.862383, 16.657819], [3.916177, 4.580934, 17.268816], [3.917267, 1.916829, 18.228467], [5.872255, 3.718393, 19.146506], [1.964621, 1.090583, 19.993841], [5.840619, 1.739813, 0.858611], [-0.020593, 3.541377, 1.77665], [-0.019503, 0.877273, 2.736301], [5.842021, 2.595823, 3.347298], [5.847397, 8.709873, 4.568064], [5.860186, 2.765202, 14.203869], [-0.001608, 4.481781, 13.620165], [3.905111, 1.815455, 12.638717], [5.857922, 3.610019, 11.7161], [5.857311, 0.979267, 10.899016], [3.902387, 2.729103, 10.002558], [5.855564, 4.47894, 9.1061], [5.854952, 1.848188, 8.289016], [-0.008437, 3.642751, 7.3664], [3.898282, 0.976425, 6.384951], [5.852688, 2.693004, 5.801248], [5.865478, 5.48711, 15.437052], [0.008703, 7.231772, 16.657819], [5.870227, 8.950322, 17.268816], [5.871317, 6.286218, 18.228467], [0.010105, 8.087782, 19.146506], [3.918671, 5.459971, 19.993841], [-0.021531, 6.109202, 0.858611], [1.933457, 7.910766, 1.77665], [1.934547, 5.246661, 2.736301], [-0.020129, 6.965212, 3.347298], [-0.014753, 4.340485, 4.568064], [-0.001964, 7.134591, 14.203869], [1.952442, 8.85117, 13.620165], [5.859161, 6.184844, 12.638717], [-0.004228, 7.979407, 11.7161], [-0.004839, 5.348656, 10.899016], [5.856437, 7.098492, 10.002558], [-0.006586, 8.848328, 9.1061], [-0.007198, 6.217576, 8.289016], [1.945613, 8.01214, 7.3664], [5.852332, 5.345814, 6.384951], [-0.009462, 7.062393, 5.801248]]}, "relaxed_by_dft_angstrom": {"symbols": ["Pd", "Pd", "Pd", "Pd", "Pd", "Pd", "Pd", "Pd", "Pd", "Pd", "Pd", "Pd", "Pd", "Pd", "Pd", "Pd", "Pd", "Pd", "Pd", "Pd", "Pd", "Pd", "Pd", "Pd", "Pd", "Pd", "Pd", "Pd", "Pd", "Pd", "Pd", "Pd", "Pd", "Pd", "Pd", "Pd", "Pd", "Pd", "Pd", "Pd", "Pd", "Pd", "Pd", "Pd", "Pd", "Pd", "Pd", "Pd", "Pd", "Pd", "Pd", "Pd", "Pd", "Pd", "Pd", "Pd", "Pd", "Pd", "Pd", "Pd", "Pd", "Pd", "Pd", "Pd", "Pd", "Pd", "Pd", "Pd", "Pd", "Pd", "Pd", "Pd", "Pd", "Pd", "Pd", "Pd", "Pd", "Pd", "Pd", "Pd", "Pd", "Pd", "Pd", "Pd", "Pd", "Pd", "Pd", "Pd"], "cell": [[7.8162, 0.0, 0.0], [0.0, 8.738777, 0.0], [-1.921483, 1.092347, 19.982565]], "positions": [[0.003328, 1.117722, 15.437052], [1.962753, 2.862383, 16.657819], [0.008077, 4.580934, 17.268816], [0.009167, 1.916829, 18.228467], [1.964155, 3.718393, 19.146506], [5.872721, 1.090583, 19.993841], [1.932519, 1.739813, 0.858611], [3.887507, 3.541377, 1.77665], [3.888597, 0.877273, 2.736301], [1.933921, 2.595823, 3.347298], [1.939297, 8.709873, 4.568064], [1.952086, 2.765202, 14.203869], [3.906492, 4.481781, 13.620165], [-0.002989, 1.815455, 12.638717], [1.949822, 3.610019, 11.7161], [1.949211, 0.979267, 10.899016], [-0.005713, 2.729103, 10.002558], [1.947464, 4.47894, 9.1061], [1.946852, 1.848188, 8.289016], [3.899663, 3.642751, 7.3664], [-0.009818, 0.976425, 6.384951], [1.944588, 2.693004, 5.801248], [1.957378, 5.48711, 15.437052], [3.916803, 7.231772, 16.657819], [1.962127, 8.950322, 17.268816], [1.963217, 6.286218, 18.228467], [3.918205, 8.087782, 19.146506], [0.010571, 5.459971, 19.993841], [3.886569, 6.109202, 0.858611], [5.841557, 7.910766, 1.77665], [5.842647, 5.246661, 2.736301], [3.887971, 6.965212, 3.347298], [3.893347, 4.340485, 4.568064], [3.906136, 7.134591, 14.203869], [5.860542, 8.85117, 13.620165], [1.951061, 6.184844, 12.638717], [3.903872, 7.979407, 11.7161], [3.903261, 5.348656, 10.899016], [1.948337, 7.098492, 10.002558], [3.901514, 8.848328, 9.1061], [3.900902, 6.217576, 8.289016], [5.853713, 8.01214, 7.3664], [1.944232, 5.345814, 6.384951], [3.898638, 7.062393, 5.801248], [3.911428, 1.117722, 15.437052], [5.870853, 2.862383, 16.657819], [3.916177, 4.580934, 17.268816], [3.917267, 1.916829, 18.228467], [5.872255, 3.718393, 19.146506], [1.964621, 1.090583, 19.993841], [5.840619, 1.739813, 0.858611], [-0.020593, 3.541377, 1.77665], [-0.019503, 0.877273, 2.736301], [5.842021, 2.595823, 3.347298], [5.847397, 8.709873, 4.568064], [5.860186, 2.765202, 14.203869], [-0.001608, 4.481781, 13.620165], [3.905111, 1.815455, 12.638717], [5.857922, 3.610019, 11.7161], [5.857311, 0.979267, 10.899016], [3.902387, 2.729103, 10.002558], [5.855564, 4.47894, 9.1061], [5.854952, 1.848188, 8.289016], [-0.008437, 3.642751, 7.3664], [3.898282, 0.976425, 6.384951], [5.852688, 2.693004, 5.801248], [5.865478, 5.48711, 15.437052], [0.008703, 7.231772, 16.657819], [5.870227, 8.950322, 17.268816], [5.871317, 6.286218, 18.228467], [0.010105, 8.087782, 19.146506], [3.918671, 5.459971, 19.993841], [-0.021531, 6.109202, 0.858611], [1.933457, 7.910766, 1.77665], [1.934547, 5.246661, 2.736301], [-0.020129, 6.965212, 3.347298], [-0.014753, 4.340485, 4.568064], [-0.001964, 7.134591, 14.203869], [1.952442, 8.85117, 13.620165], [5.859161, 6.184844, 12.638717], [-0.004228, 7.979407, 11.7161], [-0.004839, 5.348656, 10.899016], [5.856437, 7.098492, 10.002558], [-0.006586, 8.848328, 9.1061], [-0.007198, 6.217576, 8.289016], [1.945613, 8.01214, 7.3664], [5.852332, 5.345814, 6.384951], [-0.009462, 7.062393, 5.801248]]}}, {"cell": "Σ5(210) tilt boundary with one Cl", "site": "in place of one Pd, 0.5 Å from site 2, 5 neighbours at 2.33–2.63 Å and the next at 2.89", "energy_from_the_grain_eV": -1.188, "k_mesh": [4, 4, 2], "energy_eV": -608833.779787388, "stress_GPa": [[2.1202, -0.0044, 0.0567], [-0.0044, 1.7759, 0.0359], [0.0567, 0.0359, -0.4871]], "total_site_moment_bohr_magnetons": 0.0, "start_made_by": "relaxation in the learned potential PET-OMat", "start_angstrom": {"symbols": ["Pd", "Pd", "Pd", "Pd", "Pd", "Pd", "Pd", "Pd", "Pd", "Pd", "Pd", "Pd", "Pd", "Pd", "Pd", "Pd", "Pd", "Pd", "Pd", "Pd", "Pd", "Pd", "Pd", "Pd", "Pd", "Pd", "Pd", "Pd", "Pd", "Pd", "Pd", "Pd", "Pd", "Pd", "Pd", "Pd", "Pd", "Pd", "Pd", "Pd", "Pd", "Pd", "Pd", "Pd", "Pd", "Pd", "Pd", "Pd", "Pd", "Pd", "Pd", "Pd", "Pd", "Pd", "Pd", "Pd", "Pd", "Pd", "Pd", "Pd", "Pd", "Pd", "Pd", "Pd", "Pd", "Pd", "Pd", "Cl", "Pd", "Pd", "Pd", "Pd", "Pd", "Pd", "Pd", "Pd", "Pd", "Pd", "Pd", "Pd", "Pd", "Pd", "Pd", "Pd", "Pd", "Pd", "Pd", "Pd"], "cell": [[7.8162, 0.0, 0.0], [0.0, 8.738777, 0.0], [-1.921483, 1.092347, 19.982565]], "positions": [[0.002707, 1.34416, 15.395217], [1.985738, 2.918764, 16.65554], [0.006778, 4.63462, 17.20105], [0.007853, 2.000512, 18.263893], [1.961666, 3.744097, 19.159219], [5.869584, 1.115395, 20.027433], [1.93212, 1.760363, 0.887368], [3.884085, 3.556079, 1.785761], [3.889042, 0.892164, 2.765392], [1.933345, 2.614617, 3.365156], [1.939089, 8.701811, 4.578726], [1.998092, 2.754548, 14.185611], [3.907609, 4.472884, 13.529807], [-0.002112, 1.812254, 12.624683], [1.948691, 3.589358, 11.69942], [1.940295, 0.940035, 10.908324], [-0.004351, 2.701813, 9.995575], [1.94705, 4.45414, 9.096198], [1.94794, 1.814284, 8.301882], [3.90093, 3.618261, 7.368483], [-0.008568, 0.946605, 6.406676], [1.945673, 2.661639, 5.81679], [2.051021, 5.403265, 15.410695], [3.913963, 7.238067, 16.663422], [2.008542, 9.024348, 17.311235], [1.927879, 6.295261, 18.195447], [3.917524, 8.089496, 19.16138], [0.00996, 5.471015, 19.97834], [3.878376, 6.116811, 0.850026], [5.840454, 7.922328, 1.78783], [5.841845, 5.261244, 2.73436], [3.884174, 6.971822, 3.345099], [3.893362, 4.335677, 4.5738], [3.906349, 7.120966, 14.20541], [5.884423, 8.821004, 13.621778], [1.917205, 6.165305, 12.66309], [3.90505, 7.934466, 11.723551], [3.904533, 5.329825, 10.882333], [1.936692, 7.066018, 10.022089], [3.902706, 8.812552, 9.125367], [3.902099, 6.195069, 8.290637], [5.85629, 7.981084, 7.379509], [1.94492, 5.321757, 6.381815], [3.899195, 7.040951, 5.802077], [3.910211, 1.105002, 15.418922], [5.844583, 2.920583, 16.655862], [3.914595, 4.615782, 17.329842], [3.916075, 1.938398, 18.249647], [5.873621, 3.74505, 19.159557], [1.966848, 1.114938, 20.0266], [5.840227, 1.759857, 0.879739], [-0.018604, 3.556203, 1.786074], [-0.020849, 0.892111, 2.765914], [5.841418, 2.616938, 3.362044], [5.847176, 8.70284, 4.582001], [5.816313, 2.753749, 14.186057], [-0.000886, 4.443822, 13.649582], [3.906311, 1.766415, 12.617651], [5.861566, 3.589386, 11.699594], [5.868994, 0.940082, 10.907848], [3.903826, 2.699872, 10.00061], [5.858471, 4.454025, 9.096514], [5.856243, 1.814594, 8.30103], [-0.007923, 3.61682, 7.365417], [3.89848, 0.946673, 6.406298], [5.852802, 2.660415, 5.814756], [5.768676, 5.404328, 15.41045], [0.002773, 7.844938, 16.587564], [5.81899, 9.025913, 17.311226], [5.904279, 6.2953, 18.193214], [0.008419, 8.110905, 19.137306], [3.918385, 5.47863, 20.007378], [-0.014587, 6.116549, 0.849233], [1.933143, 7.922802, 1.778435], [1.933928, 5.258088, 2.734574], [-0.017835, 6.971973, 3.34312], [-0.015214, 4.335477, 4.573261], [-0.002064, 7.061889, 14.408034], [1.929165, 8.821521, 13.622025], [5.895007, 6.165334, 12.663201], [-0.002977, 7.932355, 11.792733], [-0.003572, 5.316209, 10.898404], [5.870612, 7.066078, 10.022066], [-0.005146, 8.811062, 9.132802], [-0.006274, 6.191231, 8.286096], [1.944622, 7.98074, 7.378997], [5.852383, 5.321322, 6.381392], [-0.009683, 7.039944, 5.798828]]}, "relaxed_by_dft_angstrom": {"symbols": ["Pd", "Pd", "Pd", "Pd", "Pd", "Pd", "Pd", "Pd", "Pd", "Pd", "Pd", "Pd", "Pd", "Pd", "Pd", "Pd", "Pd", "Pd", "Pd", "Pd", "Pd", "Pd", "Pd", "Pd", "Pd", "Pd", "Pd", "Pd", "Pd", "Pd", "Pd", "Pd", "Pd", "Pd", "Pd", "Pd", "Pd", "Pd", "Pd", "Pd", "Pd", "Pd", "Pd", "Pd", "Pd", "Pd", "Pd", "Pd", "Pd", "Pd", "Pd", "Pd", "Pd", "Pd", "Pd", "Pd", "Pd", "Pd", "Pd", "Pd", "Pd", "Pd", "Pd", "Pd", "Pd", "Pd", "Pd", "Cl", "Pd", "Pd", "Pd", "Pd", "Pd", "Pd", "Pd", "Pd", "Pd", "Pd", "Pd", "Pd", "Pd", "Pd", "Pd", "Pd", "Pd", "Pd", "Pd", "Pd"], "cell": [[7.8162, 0.0, 0.0], [0.0, 8.738777, 0.0], [-1.921483, 1.092347, 19.982565]], "positions": [[0.001154, 1.331553, 15.400212], [1.982916, 2.91309, 16.650301], [0.007156, 4.638245, 17.193113], [0.007764, 2.000229, 18.254846], [1.961034, 3.740723, 19.149123], [5.863738, 1.117221, 20.03122], [1.931703, 1.757932, 0.879699], [3.884792, 3.553381, 1.779717], [3.886438, 0.89048, 2.772909], [1.933336, 2.60876, 3.357552], [1.940335, 8.700075, 4.580165], [1.996908, 2.751376, 14.182269], [3.906224, 4.47269, 13.535362], [-0.00302, 1.806937, 12.624817], [1.947327, 3.584956, 11.695966], [1.939013, 0.934401, 10.904623], [-0.005172, 2.703883, 9.996281], [1.94409, 4.464425, 9.09135], [1.945809, 1.825099, 8.299546], [3.900995, 3.629414, 7.366345], [-0.007361, 0.952813, 6.393032], [1.947126, 2.667218, 5.815328], [2.049088, 5.410926, 15.413961], [3.91555, 7.237444, 16.65728], [2.006587, 9.023295, 17.312924], [1.942868, 6.294773, 18.214566], [3.917267, 8.089398, 19.168227], [0.009589, 5.473205, 19.977492], [3.879925, 6.120102, 0.85994], [5.840435, 7.926589, 1.796259], [5.842056, 5.260338, 2.746462], [3.881391, 6.971529, 3.350231], [3.891735, 4.333717, 4.569382], [3.905571, 7.122134, 14.195825], [5.878424, 8.824551, 13.62107], [1.915839, 6.163371, 12.659965], [3.904124, 7.930682, 11.71447], [3.903724, 5.323121, 10.88255], [1.934192, 7.066753, 10.021609], [3.902419, 8.824069, 9.119673], [3.902199, 6.204053, 8.295439], [5.857439, 7.989193, 7.382527], [1.945152, 5.327584, 6.368495], [3.902253, 7.047125, 5.811891], [3.910285, 1.091877, 15.411691], [5.847286, 2.915225, 16.650693], [3.914241, 4.6018, 17.326761], [3.916126, 1.927465, 18.241832], [5.873006, 3.741055, 19.149337], [1.971988, 1.117419, 20.031576], [5.839798, 1.758321, 0.874434], [-0.018937, 3.55338, 1.779386], [-0.017763, 0.890032, 2.773133], [5.841855, 2.612776, 3.356674], [5.84797, 8.706318, 4.583729], [5.815275, 2.751015, 14.182848], [-0.0018, 4.446587, 13.664076], [3.905163, 1.768183, 12.606581], [5.861014, 3.58501, 11.696256], [5.868588, 0.934164, 10.905031], [3.903231, 2.704156, 9.993571], [5.86062, 4.464708, 9.091266], [5.858293, 1.825637, 8.299048], [-0.007423, 3.624952, 7.363581], [3.898452, 0.953152, 6.397293], [5.853424, 2.665401, 5.814004], [5.77074, 5.411159, 15.412549], [0.007538, 7.753412, 16.642698], [5.824362, 9.023968, 17.310415], [5.889553, 6.294562, 18.213247], [0.009587, 8.124534, 19.152101], [3.917813, 5.474701, 20.013096], [-0.016723, 6.119986, 0.858986], [1.933304, 7.920852, 1.777852], [1.934419, 5.253613, 2.74445], [-0.014753, 6.97158, 3.346756], [-0.011465, 4.332672, 4.568227], [-0.002115, 7.092333, 14.40555], [1.933435, 8.824512, 13.620314], [5.894838, 6.163747, 12.659965], [-0.00371, 7.927991, 11.791378], [-0.004192, 5.310023, 10.903421], [5.872272, 7.067001, 10.021504], [-0.005623, 8.821399, 9.126878], [-0.006313, 6.198958, 8.289094], [1.944434, 7.987779, 7.382347], [5.853859, 5.32515, 6.365604], [-0.00974, 7.045455, 5.806143]]}}, {"cell": "Σ5(210) tilt boundary with one Cl", "site": "interstitial, 5 neighbours at 2.31–2.39 Å and the next at 3.03", "energy_from_the_grain_eV": -0.998, "k_mesh": [4, 4, 2], "energy_eV": -615819.22832205, "stress_GPa": [[0.2721, 0.0937, 0.0561], [0.0937, 0.1332, -0.054], [0.0561, -0.054, -2.5237]], "total_site_moment_bohr_magnetons": 0.0, "start_made_by": "relaxation in the learned potential PET-OMat", "start_angstrom": {"symbols": ["Pd", "Pd", "Pd", "Pd", "Pd", "Pd", "Pd", "Pd", "Pd", "Pd", "Pd", "Pd", "Pd", "Pd", "Pd", "Pd", "Pd", "Pd", "Pd", "Pd", "Pd", "Pd", "Pd", "Pd", "Pd", "Pd", "Pd", "Pd", "Pd", "Pd", "Pd", "Pd", "Pd", "Pd", "Pd", "Pd", "Pd", "Pd", "Pd", "Pd", "Pd", "Pd", "Pd", "Pd", "Pd", "Pd", "Pd", "Pd", "Pd", "Pd", "Pd", "Pd", "Pd", "Pd", "Pd", "Pd", "Pd", "Pd", "Pd", "Pd", "Pd", "Pd", "Pd", "Pd", "Pd", "Pd", "Pd", "Pd", "Pd", "Pd", "Pd", "Pd", "Pd", "Pd", "Pd", "Pd", "Pd", "Pd", "Pd", "Pd", "Pd", "Pd", "Pd", "Pd", "Pd", "Pd", "Pd", "Pd", "Cl"], "cell": [[7.8162, 0.0, 0.0], [0.0, 8.738777, 0.0], [-1.921483, 1.092347, 19.982565]], "positions": [[0.01248, 1.14456, 15.443987], [1.974609, 2.950882, 16.659928], [0.020682, 4.665748, 17.267192], [0.016931, 2.003184, 18.196347], [1.971537, 3.80795, 19.141802], [5.89002, 1.180499, 19.936005], [1.912295, 1.825773, 0.815059], [3.893288, 3.637645, 1.763476], [3.969891, 0.927654, 2.459655], [1.786464, 2.800642, 3.283914], [1.785925, 8.444749, 4.594985], [1.962611, 2.701263, 14.221997], [3.916215, 4.412948, 13.669009], [0.010525, 1.7579, 12.673053], [1.964537, 3.563628, 11.752824], [1.960247, 0.934288, 10.959985], [0.009091, 2.700136, 10.070244], [1.962035, 4.450467, 9.15376], [1.931055, 1.814214, 8.358629], [3.903594, 3.617752, 7.404788], [-0.007228, 0.904269, 6.476788], [1.789156, 2.783273, 5.889333], [1.964483, 5.507141, 15.456347], [3.926986, 7.308939, 16.656559], [1.973032, 9.032012, 17.235927], [1.965403, 6.375891, 18.217786], [3.931245, 8.177579, 19.110652], [0.025411, 5.559106, 19.984211], [3.896069, 6.217011, 0.841342], [5.895381, 7.964831, 1.711265], [5.820472, 5.314761, 2.690364], [3.937179, 7.075556, 3.344463], [3.922237, 4.517104, 4.585005], [3.915006, 7.056594, 14.227991], [5.868557, 8.780855, 13.674944], [1.961034, 6.122875, 12.677041], [3.913017, 7.929891, 11.776682], [3.905087, 5.305191, 10.948876], [1.962461, 7.058058, 10.065315], [3.919956, 8.806517, 9.213523], [3.906952, 6.200069, 8.340384], [5.901827, 7.941825, 7.468766], [1.959735, 5.371008, 6.45756], [3.944292, 7.058262, 5.835065], [3.922276, 1.143003, 15.442761], [5.884116, 2.950649, 16.641785], [3.924909, 4.665937, 17.265288], [3.936983, 2.005195, 18.1936], [5.890152, 3.822903, 19.107587], [1.984325, 1.174062, 19.912911], [5.897674, 1.844882, 0.799977], [-0.040406, 3.6771, 1.711517], [-0.015962, 0.922445, 2.697285], [5.912823, 2.682519, 3.336205], [5.947483, 8.695393, 4.592261], [5.868832, 2.696229, 14.209015], [0.007758, 4.413316, 13.668384], [3.912693, 1.761667, 12.664752], [5.862027, 3.565219, 11.750426], [5.871958, 0.935287, 10.964922], [3.909499, 2.689963, 10.038478], [5.848276, 4.459991, 9.176727], [5.905517, 1.832322, 8.374024], [-0.028164, 3.659194, 7.46603], [3.985743, 0.914018, 6.69094], [5.930089, 2.669028, 5.837945], [5.876993, 5.508871, 15.455849], [0.0188, 7.313428, 16.65292], [5.881577, 9.031171, 17.239166], [5.886559, 6.379827, 18.214887], [0.024649, 8.179659, 19.120451], [3.916356, 5.566165, 19.955573], [-0.006815, 6.212026, 0.821939], [1.921814, 7.984532, 1.745299], [1.951311, 5.388935, 2.712691], [-0.06696, 6.978431, 3.342895], [-0.082862, 4.436471, 4.585533], [0.007977, 7.062891, 14.221879], [1.965, 8.783724, 13.67787], [5.86805, 6.120942, 12.67675], [0.009672, 7.92904, 11.768914], [0.008702, 5.303537, 10.953569], [5.866048, 7.055162, 10.077903], [0.009395, 8.813755, 9.195288], [0.005805, 6.197327, 8.364671], [1.936237, 7.963747, 7.434302], [5.828835, 5.297262, 6.477117], [-0.05664, 6.96368, 5.842226], [3.29288, 1.536772, 4.577025]]}, "relaxed_by_dft_angstrom": {"symbols": ["Pd", "Pd", "Pd", "Pd", "Pd", "Pd", "Pd", "Pd", "Pd", "Pd", "Pd", "Pd", "Pd", "Pd", "Pd", "Pd", "Pd", "Pd", "Pd", "Pd", "Pd", "Pd", "Pd", "Pd", "Pd", "Pd", "Pd", "Pd", "Pd", "Pd", "Pd", "Pd", "Pd", "Pd", "Pd", "Pd", "Pd", "Pd", "Pd", "Pd", "Pd", "Pd", "Pd", "Pd", "Pd", "Pd", "Pd", "Pd", "Pd", "Pd", "Pd", "Pd", "Pd", "Pd", "Pd", "Pd", "Pd", "Pd", "Pd", "Pd", "Pd", "Pd", "Pd", "Pd", "Pd", "Pd", "Pd", "Pd", "Pd", "Pd", "Pd", "Pd", "Pd", "Pd", "Pd", "Pd", "Pd", "Pd", "Pd", "Pd", "Pd", "Pd", "Pd", "Pd", "Pd", "Pd", "Pd", "Pd", "Cl"], "cell": [[7.8162, 0.0, 0.0], [0.0, 8.738777, 0.0], [-1.921483, 1.092347, 19.982565]], "positions": [[0.015733, 1.148614, 15.444371], [1.97753, 2.957408, 16.660393], [0.022613, 4.670942, 17.265275], [0.017489, 2.005374, 18.191049], [1.972085, 3.807876, 19.143523], [5.889192, 1.177701, 19.924443], [1.907563, 1.823519, 0.810422], [3.889965, 3.636968, 1.758518], [3.968729, 0.915399, 2.442616], [1.788207, 2.788819, 3.284446], [1.785211, 8.466359, 4.594193], [1.964853, 2.69859, 14.217171], [3.916762, 4.412128, 13.682185], [0.010693, 1.751202, 12.671666], [1.965606, 3.555862, 11.746585], [1.959772, 0.925405, 10.968146], [0.008883, 2.702029, 10.066034], [1.959401, 4.460127, 9.145666], [1.92822, 1.817744, 8.369683], [3.901285, 3.622088, 7.410212], [-0.015574, 0.907115, 6.484192], [1.797215, 2.770091, 5.896563], [1.96498, 5.506983, 15.458747], [3.926457, 7.312586, 16.65485], [1.97439, 9.035894, 17.227023], [1.968152, 6.377375, 18.221414], [3.933216, 8.177931, 19.106227], [0.022149, 5.561223, 19.987137], [3.894938, 6.220987, 0.843811], [5.895017, 7.963061, 1.70261], [5.821433, 5.316176, 2.696312], [3.928143, 7.06995, 3.343506], [3.912846, 4.524391, 4.58065], [3.915151, 7.055914, 14.223556], [5.870998, 8.778098, 13.693125], [1.962804, 6.113311, 12.674529], [3.912902, 7.921472, 11.774504], [3.905812, 5.296889, 10.948828], [1.962222, 7.057907, 10.064941], [3.92131, 8.812258, 9.221277], [3.905242, 6.20959, 8.338254], [5.902827, 7.942796, 7.479177], [1.952836, 5.376309, 6.443173], [3.939266, 7.059766, 5.836845], [3.923325, 1.142711, 15.440033], [5.884835, 2.958386, 16.640973], [3.926477, 4.671298, 17.262607], [3.940367, 2.006282, 18.18685], [5.890159, 3.8261, 19.108679], [1.987468, 1.174124, 19.90237], [5.902061, 1.845216, 0.794143], [-0.040062, 3.675218, 1.721419], [-0.024201, 0.921133, 2.692325], [5.899753, 2.682589, 3.335122], [5.943261, 8.692842, 4.593032], [5.870064, 2.695467, 14.204341], [0.010025, 4.412109, 13.679956], [3.914298, 1.753712, 12.661939], [5.862497, 3.556384, 11.744292], [5.873729, 0.924615, 10.973016], [3.909784, 2.690167, 10.035641], [5.849741, 4.470396, 9.170686], [5.909075, 1.838963, 8.385523], [-0.026747, 3.664811, 7.454307], [3.990842, 0.907761, 6.707576], [5.91685, 2.670746, 5.844024], [5.878793, 5.510703, 15.458149], [0.024244, 7.316691, 16.656363], [5.884571, 9.033793, 17.220638], [5.886633, 6.383718, 18.214021], [0.02269, 8.182211, 19.119878], [3.91759, 5.568867, 19.957971], [-0.008244, 6.210519, 0.827454], [1.915839, 7.985582, 1.742234], [1.941127, 5.390107, 2.717651], [-0.07308, 6.978968, 3.349468], [-0.075069, 4.417681, 4.588356], [0.010205, 7.05903, 14.221468], [1.96487, 8.781517, 13.692891], [5.868217, 6.112013, 12.676691], [0.011203, 7.917291, 11.771347], [0.007879, 5.29463, 10.954885], [5.866431, 7.053066, 10.079804], [0.010022, 8.817721, 9.203426], [0.007058, 6.201855, 8.362699], [1.932392, 7.970736, 7.434945], [5.827447, 5.301693, 6.464189], [-0.062057, 6.969774, 5.841796], [3.336884, 1.546757, 4.577339]]}}, {"cell": "Σ5(210) tilt boundary with one Cl", "site": "in place of one Pd, 0.9 Å from site 3, 6 neighbours at 2.47–2.85 Å and the next at 3.23", "energy_from_the_grain_eV": -0.979, "k_mesh": [4, 4, 2], "energy_eV": -608833.5678788779, "stress_GPa": [[1.9754, -0.0053, 0.0591], [-0.0053, 1.7393, -0.025], [0.0591, -0.025, -0.867]], "total_site_moment_bohr_magnetons": 0.0, "start_made_by": "relaxation in the learned potential PET-OMat", "start_angstrom": {"symbols": ["Pd", "Pd", "Pd", "Pd", "Pd", "Pd", "Pd", "Pd", "Pd", "Pd", "Pd", "Pd", "Cl", "Pd", "Pd", "Pd", "Pd", "Pd", "Pd", "Pd", "Pd", "Pd", "Pd", "Pd", "Pd", "Pd", "Pd", "Pd", "Pd", "Pd", "Pd", "Pd", "Pd", "Pd", "Pd", "Pd", "Pd", "Pd", "Pd", "Pd", "Pd", "Pd", "Pd", "Pd", "Pd", "Pd", "Pd", "Pd", "Pd", "Pd", "Pd", "Pd", "Pd", "Pd", "Pd", "Pd", "Pd", "Pd", "Pd", "Pd", "Pd", "Pd", "Pd", "Pd", "Pd", "Pd", "Pd", "Pd", "Pd", "Pd", "Pd", "Pd", "Pd", "Pd", "Pd", "Pd", "Pd", "Pd", "Pd", "Pd", "Pd", "Pd", "Pd", "Pd", "Pd", "Pd", "Pd", "Pd"], "cell": [[7.8162, 0.0, 0.0], [0.0, 8.738777, 0.0], [-1.921483, 1.092347, 19.982565]], "positions": [[0.00368, 1.132924, 15.414776], [1.910772, 2.788456, 16.654967], [0.009467, 4.533698, 17.309971], [0.009291, 1.842633, 18.254716], [1.959538, 3.654657, 19.156169], [5.871823, 1.0289, 19.998402], [1.933771, 1.679592, 0.868848], [3.889271, 3.481532, 1.783665], [3.889284, 0.821356, 2.732208], [1.934578, 2.539647, 3.351924], [1.940057, 8.702331, 4.562833], [2.042106, 2.84977, 14.162465], [3.905641, 4.414831, 14.513778], [-0.003137, 1.894086, 12.677792], [1.940533, 3.664421, 11.683653], [1.940022, 1.02815, 10.882043], [-0.006241, 2.769451, 9.983322], [1.948413, 4.530854, 9.091824], [1.946957, 1.899597, 8.279652], [3.899187, 3.696315, 7.358007], [-0.010803, 1.032127, 6.363889], [1.944306, 2.74595, 5.797444], [1.878692, 5.578768, 15.473462], [3.917368, 7.192161, 16.661602], [1.957286, 8.89388, 17.276006], [1.959168, 6.241418, 18.25365], [3.919407, 8.032263, 19.157821], [0.011779, 5.400686, 20.016998], [3.890319, 6.051756, 0.873714], [5.842322, 7.854543, 1.783434], [5.842798, 5.190026, 2.734977], [3.889302, 6.913047, 3.354585], [3.894687, 4.332603, 4.562714], [3.904636, 7.178286, 14.178433], [5.856766, 8.906344, 13.598765], [1.946436, 6.238317, 12.604199], [3.903754, 7.997716, 11.689246], [3.903033, 5.384086, 10.901256], [1.946474, 7.147498, 9.983403], [3.90149, 8.900315, 9.093232], [3.90026, 6.268736, 8.276985], [5.851644, 8.065991, 7.357433], [1.942345, 5.399205, 6.366207], [3.896892, 7.112547, 5.799074], [3.910329, 1.053725, 15.444842], [5.922281, 2.791615, 16.654419], [3.916333, 4.515427, 17.331561], [3.91786, 1.859848, 18.21656], [5.879114, 3.654711, 19.156583], [1.967833, 1.028705, 19.998165], [5.841834, 1.678783, 0.858022], [-0.020868, 3.481755, 1.784025], [-0.018843, 0.820757, 2.73325], [5.842749, 2.537326, 3.348213], [5.846421, 8.702509, 4.562796], [5.767823, 2.847628, 14.163048], [-0.002622, 4.53517, 13.58462], [3.904517, 1.818657, 12.576884], [5.866329, 3.664289, 11.684459], [5.865995, 1.027633, 10.881647], [3.902528, 2.78336, 9.989659], [5.854078, 4.531261, 9.091839], [5.854241, 1.899858, 8.278473], [-0.009366, 3.695628, 7.35687], [3.897709, 1.030389, 6.367929], [5.849795, 2.74591, 5.795071], [5.943672, 5.575221, 15.475549], [0.007611, 7.200261, 16.655628], [5.875542, 8.895678, 17.274585], [5.876048, 6.241187, 18.254128], [0.010763, 8.021651, 19.162092], [3.919907, 5.398752, 20.002241], [-0.022974, 6.051639, 0.873601], [1.933939, 7.852136, 1.783899], [1.935683, 5.191491, 2.741735], [-0.020191, 6.911079, 3.354451], [-0.016105, 4.331649, 4.561989], [-0.002554, 7.206019, 14.175225], [1.954749, 8.906715, 13.598556], [5.862734, 6.238473, 12.604814], [-0.004706, 8.056266, 11.696988], [-0.004986, 5.404489, 10.877717], [5.858171, 7.146805, 9.983129], [-0.007062, 8.897304, 9.085142], [-0.00713, 6.265978, 8.275525], [1.946304, 8.066323, 7.357576], [5.85247, 5.399495, 6.367393], [-0.010992, 7.117823, 5.799055]]}, "relaxed_by_dft_angstrom": {"symbols": ["Pd", "Pd", "Pd", "Pd", "Pd", "Pd", "Pd", "Pd", "Pd", "Pd", "Pd", "Pd", "Cl", "Pd", "Pd", "Pd", "Pd", "Pd", "Pd", "Pd", "Pd", "Pd", "Pd", "Pd", "Pd", "Pd", "Pd", "Pd", "Pd", "Pd", "Pd", "Pd", "Pd", "Pd", "Pd", "Pd", "Pd", "Pd", "Pd", "Pd", "Pd", "Pd", "Pd", "Pd", "Pd", "Pd", "Pd", "Pd", "Pd", "Pd", "Pd", "Pd", "Pd", "Pd", "Pd", "Pd", "Pd", "Pd", "Pd", "Pd", "Pd", "Pd", "Pd", "Pd", "Pd", "Pd", "Pd", "Pd", "Pd", "Pd", "Pd", "Pd", "Pd", "Pd", "Pd", "Pd", "Pd", "Pd", "Pd", "Pd", "Pd", "Pd", "Pd", "Pd", "Pd", "Pd", "Pd", "Pd"], "cell": [[7.8162, 0.0, 0.0], [0.0, 8.738777, 0.0], [-1.921483, 1.092347, 19.982565]], "positions": [[0.002738, 1.131775, 15.413567], [1.920898, 2.792444, 16.652542], [0.008146, 4.528917, 17.326465], [0.008663, 1.839301, 18.250655], [1.960132, 3.654358, 19.155172], [5.871633, 1.027318, 19.997787], [1.932102, 1.67983, 0.864847], [3.888042, 3.481222, 1.786844], [3.891564, 0.819005, 2.736707], [1.934918, 2.53292, 3.350995], [1.941475, 8.698222, 4.558919], [2.033128, 2.842795, 14.161506], [3.907246, 4.431176, 14.477237], [-0.003611, 1.883889, 12.673265], [1.937922, 3.6558, 11.680869], [1.941806, 1.022152, 10.885465], [-0.006478, 2.768446, 9.983587], [1.948559, 4.537976, 9.08934], [1.946526, 1.906837, 8.281356], [3.900461, 3.701248, 7.359389], [-0.009584, 1.03304, 6.34734], [1.944877, 2.751254, 5.801152], [1.863127, 5.582339, 15.489518], [3.916832, 7.192201, 16.658884], [1.955954, 8.892893, 17.269822], [1.956081, 6.243883, 18.262034], [3.917977, 8.029285, 19.154231], [0.010992, 5.40151, 20.026333], [3.890315, 6.052224, 0.87684], [5.842596, 7.854796, 1.779702], [5.842424, 5.188304, 2.741244], [3.891144, 6.910743, 3.353894], [3.896499, 4.329284, 4.561696], [3.904699, 7.154168, 14.171707], [5.849112, 8.901865, 13.608403], [1.941559, 6.234608, 12.603817], [3.903209, 7.993983, 11.683516], [3.902702, 5.377489, 10.900623], [1.946958, 7.146912, 9.985967], [3.90144, 8.909097, 9.084539], [3.90079, 6.274119, 8.279781], [5.851875, 8.072904, 7.358314], [1.943816, 5.402155, 6.352756], [3.898104, 7.116683, 5.802928], [3.910594, 1.048141, 15.445181], [5.911753, 2.793869, 16.651197], [3.916762, 4.524376, 17.329153], [3.917319, 1.861079, 18.216163], [5.876552, 3.65465, 19.15463], [1.966161, 1.027819, 19.997776], [5.841679, 1.678667, 0.856134], [-0.020096, 3.481845, 1.787465], [-0.020867, 0.818544, 2.738976], [5.84183, 2.533407, 3.346676], [5.847349, 8.695547, 4.559056], [5.777447, 2.841326, 14.161477], [-0.003095, 4.538768, 13.584311], [3.904149, 1.814856, 12.578802], [5.867628, 3.655748, 11.681553], [5.863497, 1.022058, 10.885376], [3.902095, 2.783532, 9.992703], [5.853759, 4.537792, 9.089901], [5.85542, 1.90672, 8.280462], [-0.009122, 3.703581, 7.358], [3.898987, 1.03395, 6.353154], [5.853383, 2.750455, 5.798256], [5.959403, 5.581537, 15.491669], [0.007066, 7.198113, 16.656089], [5.875562, 8.894193, 17.268961], [5.878502, 6.24476, 18.263579], [0.010706, 8.021718, 19.163501], [3.919058, 5.39893, 20.008238], [-0.024102, 6.052246, 0.877074], [1.933752, 7.854555, 1.786495], [1.936495, 5.189933, 2.753215], [-0.021815, 6.907361, 3.354317], [-0.015875, 4.329634, 4.561174], [-0.002607, 7.219426, 14.178648], [1.962294, 8.902556, 13.608353], [5.866309, 6.234334, 12.604303], [-0.004975, 8.051001, 11.694656], [-0.005908, 5.398487, 10.87868], [5.856996, 7.147, 9.985722], [-0.006781, 8.905058, 9.080764], [-0.007069, 6.275204, 8.279467], [1.947637, 8.073174, 7.358585], [5.853489, 5.403001, 6.354358], [-0.008353, 7.122525, 5.803693]]}}, {"cell": "clean Σ9(221) tilt boundary", "k_mesh": [4, 4, 2], "energy_eV": -670623.1949823946, "stress_GPa": [[1.4037, -0.0, 0.0], [-0.0, 0.1951, 0.0384], [0.0, 0.0384, -0.5038]], "total_site_moment_bohr_magnetons": 0.0, "start_made_by": "relaxation in the learned potential PET-OMat", "start_angstrom": {"symbols": ["Pd", "Pd", "Pd", "Pd", "Pd", "Pd", "Pd", "Pd", "Pd", "Pd", "Pd", "Pd", "Pd", "Pd", "Pd", "Pd", "Pd", "Pd", "Pd", "Pd", "Pd", "Pd", "Pd", "Pd", "Pd", "Pd", "Pd", "Pd", "Pd", "Pd", "Pd", "Pd", "Pd", "Pd", "Pd", "Pd", "Pd", "Pd", "Pd", "Pd", "Pd", "Pd", "Pd", "Pd", "Pd", "Pd", "Pd", "Pd", "Pd", "Pd", "Pd", "Pd", "Pd", "Pd", "Pd", "Pd", "Pd", "Pd", "Pd", "Pd", "Pd", "Pd", "Pd", "Pd", "Pd", "Pd", "Pd", "Pd", "Pd", "Pd", "Pd", "Pd", "Pd", "Pd", "Pd", "Pd", "Pd", "Pd", "Pd", "Pd", "Pd", "Pd", "Pd", "Pd", "Pd", "Pd", "Pd", "Pd", "Pd", "Pd", "Pd", "Pd", "Pd", "Pd", "Pd", "Pd"], "cell": [[8.290332, -0.0, -0.0], [0.0, 8.290332, -0.0], [-0.0, -0.829033, 21.45435]], "positions": [[0.69527, 4.89909, 16.166344], [2.076992, 0.810396, 17.327598], [0.69527, 3.049759, 17.936848], [2.076992, 5.432188, 18.452861], [0.69527, -0.615009, 19.150473], [2.076992, 1.679706, 19.903802], [0.69527, 4.024888, 20.475578], [2.076992, 6.334565, 21.094363], [0.69527, 1.134048, 0.386601], [2.076992, 3.443725, 1.005386], [0.69527, 5.788907, 1.577162], [2.076992, 8.083622, 2.330491], [0.69527, 2.036425, 3.028103], [2.076992, 4.418855, 3.544117], [0.69527, 6.658217, 4.153366], [2.076992, 2.569524, 5.31462], [2.076992, 7.167087, 15.620691], [0.69527, 1.235042, 15.027738], [2.076992, 3.478372, 14.340976], [0.69527, 5.801239, 13.632337], [2.076992, -0.168265, 13.031997], [0.69527, 2.124905, 12.386437], [2.076992, 4.421318, 11.703993], [0.69527, 6.730437, 11.05559], [2.076992, 0.738176, 10.425375], [0.69527, 3.047296, 9.776971], [2.076992, 5.343708, 9.094527], [0.69527, 7.636878, 8.448967], [2.076992, 1.667375, 7.848627], [0.69527, 3.990242, 7.139988], [2.076992, 6.233572, 6.453226], [0.69527, 0.301526, 5.860273], [3.458714, 4.89909, 16.166344], [4.840436, 0.810396, 17.327598], [3.458714, 3.049759, 17.936848], [4.840436, 5.432188, 18.452861], [3.458714, -0.615009, 19.150473], [4.840436, 1.679706, 19.903802], [3.458714, 4.024888, 20.475578], [4.840436, 6.334565, 21.094363], [3.458714, 1.134048, 0.386601], [4.840436, 3.443725, 1.005386], [3.458714, 5.788907, 1.577162], [4.840436, 8.083622, 2.330491], [3.458714, 2.036425, 3.028103], [4.840436, 4.418855, 3.544117], [3.458714, 6.658217, 4.153366], [4.840436, 2.569524, 5.31462], [4.840436, 7.167087, 15.620691], [3.458714, 1.235042, 15.027738], [4.840436, 3.478372, 14.340976], [3.458714, 5.801239, 13.632337], [4.840436, -0.168265, 13.031997], [3.458714, 2.124905, 12.386437], [4.840436, 4.421318, 11.703993], [3.458714, 6.730437, 11.05559], [4.840436, 0.738176, 10.425375], [3.458714, 3.047296, 9.776971], [4.840436, 5.343708, 9.094527], [3.458714, 7.636878, 8.448967], [4.840436, 1.667375, 7.848627], [3.458714, 3.990242, 7.139988], [4.840436, 6.233572, 6.453226], [3.458714, 0.301526, 5.860273], [6.222158, 4.89909, 16.166344], [7.60388, 0.810396, 17.327598], [6.222158, 3.049759, 17.936848], [7.60388, 5.432188, 18.452861], [6.222158, -0.615009, 19.150473], [7.60388, 1.679706, 19.903802], [6.222158, 4.024888, 20.475578], [7.60388, 6.334565, 21.094363], [6.222158, 1.134048, 0.386601], [7.60388, 3.443725, 1.005386], [6.222158, 5.788907, 1.577162], [7.60388, 8.083622, 2.330491], [6.222158, 2.036425, 3.028103], [7.60388, 4.418855, 3.544117], [6.222158, 6.658217, 4.153366], [7.60388, 2.569524, 5.31462], [7.60388, 7.167087, 15.620691], [6.222158, 1.235042, 15.027738], [7.60388, 3.478372, 14.340976], [6.222158, 5.801239, 13.632337], [7.60388, -0.168265, 13.031997], [6.222158, 2.124905, 12.386437], [7.60388, 4.421318, 11.703993], [6.222158, 6.730437, 11.05559], [7.60388, 0.738176, 10.425375], [6.222158, 3.047296, 9.776971], [7.60388, 5.343708, 9.094527], [6.222158, 7.636878, 8.448967], [7.60388, 1.667375, 7.848627], [6.222158, 3.990242, 7.139988], [7.60388, 6.233572, 6.453226], [6.222158, 0.301526, 5.860273]]}, "relaxed_by_dft_angstrom": {"symbols": ["Pd", "Pd", "Pd", "Pd", "Pd", "Pd", "Pd", "Pd", "Pd", "Pd", "Pd", "Pd", "Pd", "Pd", "Pd", "Pd", "Pd", "Pd", "Pd", "Pd", "Pd", "Pd", "Pd", "Pd", "Pd", "Pd", "Pd", "Pd", "Pd", "Pd", "Pd", "Pd", "Pd", "Pd", "Pd", "Pd", "Pd", "Pd", "Pd", "Pd", "Pd", "Pd", "Pd", "Pd", "Pd", "Pd", "Pd", "Pd", "Pd", "Pd", "Pd", "Pd", "Pd", "Pd", "Pd", "Pd", "Pd", "Pd", "Pd", "Pd", "Pd", "Pd", "Pd", "Pd", "Pd", "Pd", "Pd", "Pd", "Pd", "Pd", "Pd", "Pd", "Pd", "Pd", "Pd", "Pd", "Pd", "Pd", "Pd", "Pd", "Pd", "Pd", "Pd", "Pd", "Pd", "Pd", "Pd", "Pd", "Pd", "Pd", "Pd", "Pd", "Pd", "Pd", "Pd", "Pd"], "cell": [[8.290332, 0.0, 0.0], [0.0, 8.290332, 0.0], [0.0, -0.829033, 21.45435]], "positions": [[0.69527, 4.89909, 16.166344], [2.076992, 0.810396, 17.327598], [0.69527, 3.049759, 17.936848], [2.076992, 5.432188, 18.452861], [0.69527, -0.615009, 19.150473], [2.076992, 1.679706, 19.903802], [0.69527, 4.024888, 20.475578], [2.076992, 6.334565, 21.094363], [0.69527, 1.134048, 0.386601], [2.076992, 3.443725, 1.005386], [0.69527, 5.788907, 1.577162], [2.076992, 8.083622, 2.330491], [0.69527, 2.036425, 3.028103], [2.076992, 4.418855, 3.544117], [0.69527, 6.658217, 4.153366], [2.076992, 2.569524, 5.31462], [2.076992, 7.167087, 15.620691], [0.69527, 1.235042, 15.027738], [2.076992, 3.478372, 14.340976], [0.69527, 5.801239, 13.632337], [2.076992, -0.168265, 13.031997], [0.69527, 2.124905, 12.386437], [2.076992, 4.421318, 11.703993], [0.69527, 6.730437, 11.05559], [2.076992, 0.738176, 10.425375], [0.69527, 3.047296, 9.776971], [2.076992, 5.343708, 9.094527], [0.69527, 7.636878, 8.448967], [2.076992, 1.667375, 7.848627], [0.69527, 3.990242, 7.139988], [2.076992, 6.233572, 6.453226], [0.69527, 0.301526, 5.860273], [3.458714, 4.89909, 16.166344], [4.840436, 0.810396, 17.327598], [3.458714, 3.049759, 17.936848], [4.840436, 5.432188, 18.452861], [3.458714, -0.615009, 19.150473], [4.840436, 1.679706, 19.903802], [3.458714, 4.024888, 20.475578], [4.840436, 6.334565, 21.094363], [3.458714, 1.134048, 0.386601], [4.840436, 3.443725, 1.005386], [3.458714, 5.788907, 1.577162], [4.840436, 8.083622, 2.330491], [3.458714, 2.036425, 3.028103], [4.840436, 4.418855, 3.544117], [3.458714, 6.658217, 4.153366], [4.840436, 2.569524, 5.31462], [4.840436, 7.167087, 15.620691], [3.458714, 1.235042, 15.027738], [4.840436, 3.478372, 14.340976], [3.458714, 5.801239, 13.632337], [4.840436, -0.168265, 13.031997], [3.458714, 2.124905, 12.386437], [4.840436, 4.421318, 11.703993], [3.458714, 6.730437, 11.05559], [4.840436, 0.738176, 10.425375], [3.458714, 3.047296, 9.776971], [4.840436, 5.343708, 9.094527], [3.458714, 7.636878, 8.448967], [4.840436, 1.667375, 7.848627], [3.458714, 3.990242, 7.139988], [4.840436, 6.233572, 6.453226], [3.458714, 0.301526, 5.860273], [6.222158, 4.89909, 16.166344], [7.60388, 0.810396, 17.327598], [6.222158, 3.049759, 17.936848], [7.60388, 5.432188, 18.452861], [6.222158, -0.615009, 19.150473], [7.60388, 1.679706, 19.903802], [6.222158, 4.024888, 20.475578], [7.60388, 6.334565, 21.094363], [6.222158, 1.134048, 0.386601], [7.60388, 3.443725, 1.005386], [6.222158, 5.788907, 1.577162], [7.60388, 8.083622, 2.330491], [6.222158, 2.036425, 3.028103], [7.60388, 4.418855, 3.544117], [6.222158, 6.658217, 4.153366], [7.60388, 2.569524, 5.31462], [7.60388, 7.167087, 15.620691], [6.222158, 1.235042, 15.027738], [7.60388, 3.478372, 14.340976], [6.222158, 5.801239, 13.632337], [7.60388, -0.168265, 13.031997], [6.222158, 2.124905, 12.386437], [7.60388, 4.421318, 11.703993], [6.222158, 6.730437, 11.05559], [7.60388, 0.738176, 10.425375], [6.222158, 3.047296, 9.776971], [7.60388, 5.343708, 9.094527], [6.222158, 7.636878, 8.448967], [7.60388, 1.667375, 7.848627], [6.222158, 3.990242, 7.139988], [7.60388, 6.233572, 6.453226], [6.222158, 0.301526, 5.860273]]}}, {"cell": "Σ9(221) tilt boundary with one Cl", "site": "in place of one Pd, 0.5 Å from site 1, with like sites only 2.76 Å apart, 10 neighbours at 2.37–3.09 Å and the next at 3.45", "energy_from_the_grain_eV": -0.838, "k_mesh": [4, 4, 2], "energy_eV": -664720.5596735163, "stress_GPa": [[0.8665, 0.0207, -0.0024], [0.0207, -0.0219, -0.0836], [-0.0024, -0.0836, -0.8416]], "total_site_moment_bohr_magnetons": 0.0, "start_made_by": "relaxation in the learned potential PET-OMat", "start_angstrom": {"symbols": ["Cl", "Pd", "Pd", "Pd", "Pd", "Pd", "Pd", "Pd", "Pd", "Pd", "Pd", "Pd", "Pd", "Pd", "Pd", "Pd", "Pd", "Pd", "Pd", "Pd", "Pd", "Pd", "Pd", "Pd", "Pd", "Pd", "Pd", "Pd", "Pd", "Pd", "Pd", "Pd", "Pd", "Pd", "Pd", "Pd", "Pd", "Pd", "Pd", "Pd", "Pd", "Pd", "Pd", "Pd", "Pd", "Pd", "Pd", "Pd", "Pd", "Pd", "Pd", "Pd", "Pd", "Pd", "Pd", "Pd", "Pd", "Pd", "Pd", "Pd", "Pd", "Pd", "Pd", "Pd", "Pd", "Pd", "Pd", "Pd", "Pd", "Pd", "Pd", "Pd", "Pd", "Pd", "Pd", "Pd", "Pd", "Pd", "Pd", "Pd", "Pd", "Pd", "Pd", "Pd", "Pd", "Pd", "Pd", "Pd", "Pd", "Pd", "Pd", "Pd", "Pd", "Pd", "Pd", "Pd"], "cell": [[8.290332, 0.0, 0.0], [0.0, 8.290332, 0.0], [0.0, -0.829033, 21.45435]], "positions": [[0.849851, 4.360695, 16.001048], [2.072151, 0.869301, 17.323905], [0.692347, 3.137445, 17.983614], [2.089499, 5.496519, 18.489847], [0.695531, -0.56852, 19.148662], [2.072442, 1.724315, 19.921637], [0.694191, 4.080591, 20.501705], [2.077306, 6.385155, 21.11432], [0.696776, 1.17817, 0.392783], [2.078426, 3.487288, 1.023854], [0.697667, 5.82851, 1.59761], [2.079511, 8.12551, 2.339325], [0.696842, 2.075997, 3.027591], [2.078865, 4.449859, 3.572847], [0.695731, 6.694022, 4.154515], [2.077117, 2.565403, 5.314516], [2.056399, 7.16123, 15.664263], [0.686394, 1.126456, 14.982747], [2.113063, 3.390319, 14.246923], [0.693585, 5.802156, 13.666215], [2.084118, -0.198594, 13.019567], [0.682454, 2.083949, 12.347097], [2.072933, 4.417227, 11.693021], [0.694493, 6.714146, 11.055587], [2.078339, 0.718898, 10.410349], [0.693827, 3.039414, 9.773463], [2.077531, 5.335647, 9.087601], [0.694787, 7.622944, 8.446751], [2.077629, 1.663929, 7.850679], [0.695653, 3.984448, 7.138514], [2.077933, 6.22507, 6.444767], [0.694757, 0.304845, 5.87793], [3.43136, 4.892728, 16.178958], [4.840211, 0.856451, 17.328805], [3.478382, 3.08884, 17.998073], [4.83578, 5.484136, 18.471418], [3.456241, -0.558117, 19.160978], [4.846144, 1.710285, 19.929893], [3.462601, 4.068676, 20.51021], [4.842513, 6.381304, 21.102835], [3.461597, 1.178036, 0.400996], [4.844716, 3.487285, 1.023729], [3.462489, 5.828082, 1.596597], [4.844022, 8.122699, 2.337964], [3.461867, 2.07594, 3.030671], [4.842664, 4.448791, 3.571454], [3.461623, 6.694018, 4.155047], [4.842559, 2.565463, 5.316603], [4.822739, 7.164873, 15.655185], [3.467372, 1.187359, 15.015444], [4.838952, 3.442467, 14.341437], [3.460558, 5.790005, 13.646368], [4.841981, -0.194378, 13.029877], [3.464245, 2.098111, 12.363597], [4.840162, 4.405885, 11.71276], [3.460302, 6.713956, 11.053892], [4.843376, 0.720397, 10.423144], [3.458646, 3.039641, 9.774585], [4.841258, 5.331124, 9.096602], [3.460407, 7.623972, 8.446952], [4.842063, 1.663153, 7.856938], [3.460294, 3.984299, 7.137829], [4.841944, 6.224414, 6.448179], [3.459566, 0.30517, 5.878012], [6.148114, 4.892959, 16.176245], [7.614224, 0.859753, 17.318268], [6.219164, 3.086429, 17.973072], [7.580883, 5.502363, 18.431411], [6.225422, -0.562724, 19.15367], [7.616169, 1.725884, 19.90839], [6.22441, 4.070111, 20.49126], [7.607502, 6.379885, 21.097542], [6.227628, 1.175483, 0.393613], [7.606702, 3.486835, 1.015109], [6.226018, 5.826842, 1.588405], [7.606484, 8.123504, 2.333472], [6.22496, 2.075453, 3.026714], [7.605511, 4.4474, 3.567608], [6.225332, 6.692431, 4.152892], [7.603475, 2.56621, 5.315414], [7.593316, 7.119003, 15.693775], [6.214175, 1.188745, 15.022496], [7.574885, 3.427973, 14.344674], [6.217352, 5.785063, 13.658411], [7.593253, -0.209787, 13.034377], [6.226628, 2.102692, 12.38989], [7.606934, 4.410473, 11.719442], [6.221687, 6.707601, 11.062094], [7.599031, 0.715213, 10.418443], [6.22379, 3.037703, 9.787232], [7.604204, 5.331764, 9.097246], [6.22277, 7.621103, 8.450273], [7.602962, 1.66321, 7.85473], [6.223314, 3.983106, 7.143684], [7.604257, 6.224239, 6.447996], [6.222474, 0.303156, 5.878905]]}, "relaxed_by_dft_angstrom": {"symbols": ["Cl", "Pd", "Pd", "Pd", "Pd", "Pd", "Pd", "Pd", "Pd", "Pd", "Pd", "Pd", "Pd", "Pd", "Pd", "Pd", "Pd", "Pd", "Pd", "Pd", "Pd", "Pd", "Pd", "Pd", "Pd", "Pd", "Pd", "Pd", "Pd", "Pd", "Pd", "Pd", "Pd", "Pd", "Pd", "Pd", "Pd", "Pd", "Pd", "Pd", "Pd", "Pd", "Pd", "Pd", "Pd", "Pd", "Pd", "Pd", "Pd", "Pd", "Pd", "Pd", "Pd", "Pd", "Pd", "Pd", "Pd", "Pd", "Pd", "Pd", "Pd", "Pd", "Pd", "Pd", "Pd", "Pd", "Pd", "Pd", "Pd", "Pd", "Pd", "Pd", "Pd", "Pd", "Pd", "Pd", "Pd", "Pd", "Pd", "Pd", "Pd", "Pd", "Pd", "Pd", "Pd", "Pd", "Pd", "Pd", "Pd", "Pd", "Pd", "Pd", "Pd", "Pd", "Pd", "Pd"], "cell": [[8.290332, 0.0, 0.0], [0.0, 8.290332, 0.0], [0.0, -0.829033, 21.45435]], "positions": [[0.810561, 4.427377, 15.986494], [2.069837, 0.85633, 17.3219], [0.687838, 3.128839, 17.967835], [2.090988, 5.481811, 18.476039], [0.695685, -0.578258, 19.143749], [2.070072, 1.72088, 19.919686], [0.695359, 4.077861, 20.49705], [2.077905, 6.380821, 21.112993], [0.697101, 1.177511, 0.387378], [2.077808, 3.487667, 1.024278], [0.69693, 5.827326, 1.592075], [2.078941, 8.132443, 2.33322], [0.696684, 2.083994, 3.033645], [2.078392, 4.458302, 3.575085], [0.695158, 6.7103, 4.146346], [2.079428, 2.572564, 5.319053], [2.063426, 7.141612, 15.671017], [0.690745, 1.128741, 14.987181], [2.12064, 3.38809, 14.266385], [0.691346, 5.790432, 13.660742], [2.079669, -0.199286, 13.021692], [0.68484, 2.088944, 12.350659], [2.071095, 4.414498, 11.695624], [0.69228, 6.709574, 11.054414], [2.077395, 0.720843, 10.421715], [0.692839, 3.040498, 9.768601], [2.076238, 5.334439, 9.084797], [0.694883, 7.6233, 8.449117], [2.07792, 1.66085, 7.855989], [0.696183, 3.985694, 7.139363], [2.078678, 6.228095, 6.436705], [0.697857, 0.311383, 5.880743], [3.472801, 4.889896, 16.176433], [4.83818, 0.84299, 17.334851], [3.470267, 3.079611, 17.990712], [4.839073, 5.472088, 18.474748], [3.454026, -0.569648, 19.160646], [4.844353, 1.704704, 19.932405], [3.461196, 4.063295, 20.503468], [4.842428, 6.380809, 21.107147], [3.459421, 1.179477, 0.398431], [4.844466, 3.487289, 1.027983], [3.461412, 5.828408, 1.592243], [4.842739, 8.129769, 2.336775], [3.461542, 2.084407, 3.036577], [4.842406, 4.458297, 3.574558], [3.459816, 6.708095, 4.149233], [4.844486, 2.571, 5.321353], [4.837175, 7.164811, 15.643202], [3.465392, 1.180082, 15.021596], [4.84012, 3.441668, 14.341617], [3.454954, 5.791985, 13.644388], [4.839221, -0.194801, 13.025171], [3.458579, 2.104283, 12.377978], [4.836939, 4.404629, 11.717775], [3.459756, 6.709086, 11.048633], [4.840238, 0.72629, 10.435287], [3.457067, 3.038039, 9.775665], [4.840312, 5.329068, 9.092505], [3.460113, 7.622641, 8.45153], [4.842, 1.661005, 7.864066], [3.460741, 3.985481, 7.142289], [4.843101, 6.227316, 6.440026], [3.461574, 0.310692, 5.883855], [6.165403, 4.888289, 16.174055], [7.609344, 0.850446, 17.318742], [6.214677, 3.076627, 17.973993], [7.584771, 5.487472, 18.435047], [6.227258, -0.572415, 19.155906], [7.618325, 1.72187, 19.909366], [6.225563, 4.064302, 20.489409], [7.606673, 6.376629, 21.100834], [6.228516, 1.177513, 0.391723], [7.607551, 3.48671, 1.017155], [6.224644, 5.827185, 1.58634], [7.605327, 8.130771, 2.327259], [6.224335, 2.08435, 3.033065], [7.605483, 4.456167, 3.570963], [6.225421, 6.707204, 4.147389], [7.605103, 2.572421, 5.319667], [7.604828, 7.116189, 15.692544], [6.215151, 1.185157, 15.027232], [7.570653, 3.417012, 14.333805], [6.217367, 5.786218, 13.653508], [7.593698, -0.207222, 13.034146], [6.224643, 2.108568, 12.396893], [7.603594, 4.409247, 11.71366], [6.217924, 6.704801, 11.054949], [7.596557, 0.717599, 10.429591], [6.221978, 3.03558, 9.785049], [7.60401, 5.331015, 9.092032], [6.222519, 7.62004, 8.454844], [7.603386, 1.659697, 7.859901], [6.223932, 3.984585, 7.147313], [7.605733, 6.228289, 6.43914], [6.224831, 0.308931, 5.884802]]}}, {"cell": "Σ9(221) tilt boundary with one Cl", "site": "in place of one Pd, 0.6 Å from site 2, with like sites only 2.76 Å apart, 3 neighbours at 2.36–2.49 Å and the next at 2.72", "energy_from_the_grain_eV": -0.818, "k_mesh": [4, 4, 2], "energy_eV": -664720.5388053658, "stress_GPa": [[1.0319, -0.0125, -0.0263], [-0.0125, -0.2016, -0.0392], [-0.0263, -0.0392, -0.9191]], "total_site_moment_bohr_magnetons": 0.0, "start_made_by": "relaxation in the learned potential PET-OMat", "start_angstrom": {"symbols": ["Pd", "Pd", "Pd", "Pd", "Pd", "Pd", "Pd", "Pd", "Pd", "Pd", "Pd", "Pd", "Pd", "Pd", "Pd", "Pd", "Pd", "Pd", "Pd", "Pd", "Pd", "Pd", "Pd", "Pd", "Pd", "Pd", "Pd", "Pd", "Pd", "Pd", "Pd", "Pd", "Pd", "Pd", "Pd", "Pd", "Pd", "Pd", "Pd", "Pd", "Pd", "Pd", "Pd", "Pd", "Pd", "Pd", "Pd", "Pd", "Pd", "Pd", "Pd", "Pd", "Pd", "Pd", "Pd", "Pd", "Pd", "Pd", "Pd", "Pd", "Pd", "Pd", "Pd", "Pd", "Pd", "Pd", "Pd", "Pd", "Pd", "Pd", "Pd", "Pd", "Pd", "Pd", "Pd", "Pd", "Pd", "Cl", "Pd", "Pd", "Pd", "Pd", "Pd", "Pd", "Pd", "Pd", "Pd", "Pd", "Pd", "Pd", "Pd", "Pd", "Pd", "Pd", "Pd", "Pd"], "cell": [[8.290332, 0.0, 0.0], [0.0, 8.290332, 0.0], [0.0, -0.829033, 21.45435]], "positions": [[0.690923, 4.897239, 16.167176], [2.071569, 0.814285, 17.32505], [0.689821, 3.051564, 17.940974], [2.070219, 5.42891, 18.445985], [0.686599, -0.616385, 19.138482], [2.069406, 1.675161, 19.896706], [0.683529, 4.008063, 20.482584], [2.068, 6.327256, 21.068043], [0.682558, 1.132404, 0.369501], [2.058611, 3.429483, 1.009686], [0.675545, 5.783798, 1.556154], [2.092931, 8.061881, 2.273757], [0.700404, 1.943219, 3.025953], [2.043992, 4.410256, 3.559151], [0.716703, 6.803468, 4.1415], [2.100349, 2.549716, 5.324648], [2.074708, 7.168074, 15.626493], [0.693452, 1.240518, 15.032264], [2.076368, 3.482978, 14.343002], [0.696138, 5.806451, 13.640448], [2.079397, -0.161884, 13.042147], [0.697246, 2.131587, 12.394594], [2.080279, 4.428166, 11.710583], [0.700155, 6.739032, 11.073527], [2.084147, 0.748953, 10.443348], [0.697843, 3.051215, 9.790662], [2.085298, 5.355295, 9.107127], [0.707402, 7.658666, 8.485076], [2.095149, 1.679322, 7.872185], [0.707645, 3.992149, 7.174283], [2.081672, 6.253471, 6.46859], [0.70042, 0.347971, 5.918591], [3.456586, 4.901013, 16.163497], [4.835163, 0.813469, 17.321533], [3.45219, 3.049201, 17.928242], [4.835805, 5.42767, 18.447104], [3.452394, -0.619184, 19.136031], [4.832877, 1.674814, 19.890647], [3.448271, 4.013747, 20.464791], [4.828799, 6.327688, 21.073079], [3.453028, 1.128616, 0.365167], [4.830903, 3.427753, 0.99009], [3.439532, 5.772146, 1.559459], [4.833086, 8.049696, 2.30119], [3.449551, 2.003615, 3.017113], [4.755874, 4.38583, 3.502967], [3.465166, 6.660738, 4.148231], [4.842419, 2.577343, 5.308611], [4.838601, 7.169095, 15.621077], [3.457232, 1.241029, 15.028471], [4.840295, 3.484013, 14.339619], [3.459879, 5.807523, 13.634373], [4.84161, -0.160674, 13.034368], [3.462144, 2.133697, 12.389949], [4.844939, 4.431226, 11.705162], [3.463469, 6.739151, 11.062101], [4.844585, 0.750126, 10.427299], [3.467296, 3.061193, 9.781357], [4.847524, 5.360345, 9.097905], [3.466016, 7.650941, 8.461901], [4.847354, 1.679409, 7.843267], [3.467283, 4.003129, 7.140186], [4.848683, 6.250508, 6.457424], [3.473356, 0.294045, 5.869063], [6.219866, 4.900109, 16.164949], [7.59749, 0.81815, 17.327895], [6.21611, 3.052229, 17.936284], [7.598767, 5.428243, 18.450822], [6.216263, -0.617737, 19.138446], [7.595519, 1.676793, 19.900348], [6.215958, 4.010833, 20.477716], [7.590901, 6.323961, 21.076896], [6.210993, 1.130815, 0.369948], [7.591061, 3.431914, 1.051951], [6.206531, 5.753393, 1.562594], [7.573226, 8.05879, 2.281747], [6.194354, 2.000334, 3.013817], [7.923049, 4.604293, 4.097688], [6.204902, 6.602769, 4.127295], [7.59582, 2.595487, 5.252266], [7.60207, 7.170658, 15.628608], [6.220414, 1.240001, 15.028016], [7.602441, 3.482452, 14.342081], [6.223067, 5.808541, 13.63583], [7.605072, -0.161341, 13.041574], [6.223335, 2.132624, 12.38794], [7.606448, 4.429018, 11.712184], [6.226116, 6.742489, 11.062744], [7.606854, 0.748405, 10.437883], [6.2282, 3.056032, 9.779851], [7.610034, 5.35748, 9.115959], [6.223502, 7.664575, 8.455025], [7.600968, 1.685746, 7.844985], [6.228397, 4.006648, 7.152467], [7.610779, 6.302544, 6.515803], [6.240916, 0.320041, 5.823915]]}, "relaxed_by_dft_angstrom": {"symbols": ["Pd", "Pd", "Pd", "Pd", "Pd", "Pd", "Pd", "Pd", "Pd", "Pd", "Pd", "Pd", "Pd", "Pd", "Pd", "Pd", "Pd", "Pd", "Pd", "Pd", "Pd", "Pd", "Pd", "Pd", "Pd", "Pd", "Pd", "Pd", "Pd", "Pd", "Pd", "Pd", "Pd", "Pd", "Pd", "Pd", "Pd", "Pd", "Pd", "Pd", "Pd", "Pd", "Pd", "Pd", "Pd", "Pd", "Pd", "Pd", "Pd", "Pd", "Pd", "Pd", "Pd", "Pd", "Pd", "Pd", "Pd", "Pd", "Pd", "Pd", "Pd", "Pd", "Pd", "Pd", "Pd", "Pd", "Pd", "Pd", "Pd", "Pd", "Pd", "Pd", "Pd", "Pd", "Pd", "Pd", "Pd", "Cl", "Pd", "Pd", "Pd", "Pd", "Pd", "Pd", "Pd", "Pd", "Pd", "Pd", "Pd", "Pd", "Pd", "Pd", "Pd", "Pd", "Pd", "Pd"], "cell": [[8.290332, 0.0, 0.0], [0.0, 8.290332, 0.0], [0.0, -0.829033, 21.45435]], "positions": [[0.690997, 4.904974, 16.168676], [2.073153, 0.795412, 17.330271], [0.689876, 3.039968, 17.932006], [2.069939, 5.414301, 18.448754], [0.686385, -0.626403, 19.143036], [2.067612, 1.675777, 19.898903], [0.680613, 4.0034, 20.484555], [2.064805, 6.322985, 21.072819], [0.680258, 1.134896, 0.368802], [2.052998, 3.431309, 1.025891], [0.679208, 5.781454, 1.560969], [2.088311, 8.068064, 2.271757], [0.700026, 1.939955, 3.042553], [2.101864, 4.424823, 3.584709], [0.708857, 6.802257, 4.153314], [2.095147, 2.550205, 5.330963], [2.075005, 7.168241, 15.611585], [0.692475, 1.240248, 15.040293], [2.075939, 3.484616, 14.348344], [0.696112, 5.80749, 13.633034], [2.078969, -0.159897, 13.036583], [0.696891, 2.135245, 12.402801], [2.079477, 4.428822, 11.712466], [0.699466, 6.735316, 11.06082], [2.083178, 0.752009, 10.450148], [0.697441, 3.052322, 9.792229], [2.082369, 5.351643, 9.097087], [0.705843, 7.658637, 8.481319], [2.090646, 1.681879, 7.875971], [0.701181, 3.993466, 7.17319], [2.080282, 6.248457, 6.457439], [0.695487, 0.351887, 5.91874], [3.455804, 4.906975, 16.164601], [4.835896, 0.793733, 17.326322], [3.453432, 3.03852, 17.919574], [4.835366, 5.415076, 18.446232], [3.451082, -0.6278, 19.139132], [4.830493, 1.673759, 19.892245], [3.446479, 4.007923, 20.463511], [4.828906, 6.325322, 21.070706], [3.448857, 1.133093, 0.359225], [4.831093, 3.42934, 1.004493], [3.445373, 5.777908, 1.555484], [4.829751, 8.062237, 2.285471], [3.453989, 2.011509, 3.022899], [4.779432, 4.412512, 3.517376], [3.467388, 6.704079, 4.139596], [4.833006, 2.586858, 5.312233], [4.838955, 7.168204, 15.606511], [3.456933, 1.241057, 15.036411], [4.839861, 3.485351, 14.344706], [3.459457, 5.80756, 13.62691], [4.840996, -0.157885, 13.028861], [3.461775, 2.13786, 12.397186], [4.843484, 4.43169, 11.707286], [3.462042, 6.736159, 11.051917], [4.844558, 0.754725, 10.434186], [3.465918, 3.061404, 9.779741], [4.847849, 5.359352, 9.091476], [3.465884, 7.649028, 8.465813], [4.847794, 1.681289, 7.846102], [3.464506, 4.003524, 7.1432], [4.847283, 6.244165, 6.446359], [3.47214, 0.300413, 5.887664], [6.220397, 4.905927, 16.16671], [7.600001, 0.796752, 17.334212], [6.216899, 3.039405, 17.927644], [7.598279, 5.409802, 18.455715], [6.216749, -0.626432, 19.140455], [7.594418, 1.677735, 19.904521], [6.213611, 4.005088, 20.477762], [7.591041, 6.323459, 21.080579], [6.210411, 1.135375, 0.366081], [7.588384, 3.426199, 1.064644], [6.205652, 5.760673, 1.560884], [7.575683, 8.058779, 2.278703], [6.194523, 1.992615, 3.029912], [7.942923, 4.554052, 3.975485], [6.200804, 6.642599, 4.126997], [7.589172, 2.61555, 5.271594], [7.602124, 7.16986, 15.612659], [6.220976, 1.240185, 15.036876], [7.602468, 3.485364, 14.347073], [6.222011, 5.808969, 13.629289], [7.604638, -0.159969, 13.037068], [6.22324, 2.136556, 12.396624], [7.605489, 4.428617, 11.714783], [6.224666, 6.739417, 11.052529], [7.606938, 0.752334, 10.447416], [6.225794, 3.057993, 9.781081], [7.607679, 5.355548, 9.110449], [6.224723, 7.665594, 8.455139], [7.600293, 1.688364, 7.856193], [6.225461, 4.007797, 7.153705], [7.610375, 6.296532, 6.504756], [6.237394, 0.328047, 5.834079]]}}, {"cell": "Σ9(221) tilt boundary with one Cl", "site": "in place of one Pd, 0.6 Å from site 3, with like sites only 2.76 Å apart, 3 neighbours at 2.36–2.51 Å and the next at 2.71", "energy_from_the_grain_eV": -0.774, "k_mesh": [4, 4, 2], "energy_eV": -664720.49304353, "stress_GPa": [[1.0576, -0.0084, 0.023], [-0.0084, -0.2013, 0.1314], [0.023, 0.1314, -0.9999]], "total_site_moment_bohr_magnetons": 0.0, "start_made_by": "relaxation in the learned potential PET-OMat", "start_angstrom": {"symbols": ["Pd", "Pd", "Pd", "Pd", "Pd", "Pd", "Pd", "Pd", "Pd", "Pd", "Pd", "Pd", "Pd", "Pd", "Pd", "Pd", "Pd", "Pd", "Pd", "Pd", "Pd", "Pd", "Pd", "Pd", "Pd", "Pd", "Pd", "Pd", "Pd", "Pd", "Pd", "Pd", "Pd", "Pd", "Pd", "Pd", "Pd", "Pd", "Pd", "Pd", "Pd", "Pd", "Pd", "Pd", "Pd", "Pd", "Pd", "Pd", "Pd", "Pd", "Pd", "Pd", "Pd", "Pd", "Pd", "Pd", "Pd", "Pd", "Pd", "Pd", "Pd", "Pd", "Pd", "Pd", "Pd", "Pd", "Pd", "Pd", "Pd", "Pd", "Pd", "Pd", "Pd", "Pd", "Pd", "Pd", "Pd", "Pd", "Pd", "Pd", "Cl", "Pd", "Pd", "Pd", "Pd", "Pd", "Pd", "Pd", "Pd", "Pd", "Pd", "Pd", "Pd", "Pd", "Pd", "Pd"], "cell": [[8.290332, 0.0, 0.0], [0.0, 8.290332, 0.0], [0.0, -0.829033, 21.45435]], "positions": [[0.72111, 4.952183, 16.139462], [2.07652, 0.801939, 17.321888], [0.677087, 3.032962, 17.901286], [2.072196, 5.418268, 18.459308], [0.69445, -0.621318, 19.176302], [2.072413, 1.674227, 19.89803], [0.69394, 4.002408, 20.481018], [2.073133, 6.32175, 21.100708], [0.691779, 1.131936, 0.395081], [2.074331, 3.436602, 1.007058], [0.69389, 5.782362, 1.584228], [2.075032, 8.079263, 2.334202], [0.696162, 2.032867, 3.034237], [2.075814, 4.417932, 3.542249], [0.696073, 6.654193, 4.157626], [2.078946, 2.579321, 5.315483], [2.162652, 7.204772, 15.569548], [0.723403, 1.26925, 15.012466], [2.0889, 3.515739, 14.312885], [0.712929, 5.840488, 13.614763], [2.088272, -0.145678, 13.014633], [0.707496, 2.135751, 12.369909], [2.090158, 4.435046, 11.682524], [0.702402, 6.753666, 11.052795], [2.084633, 0.753139, 10.411032], [0.702313, 3.061399, 9.765151], [2.082515, 5.361045, 9.088385], [0.70063, 7.65058, 8.443933], [2.081881, 1.678677, 7.839647], [0.699421, 4.004069, 7.135485], [2.079489, 6.246714, 6.454121], [0.699401, 0.309003, 5.850599], [3.460297, 4.911026, 16.159817], [4.821237, 0.832468, 17.336661], [3.444863, 3.061114, 17.936687], [4.83677, 5.413155, 18.471887], [3.453275, -0.623753, 19.152898], [4.823555, 1.677142, 19.924777], [3.45235, 4.012399, 20.488209], [4.83285, 6.326865, 21.110861], [3.452398, 1.12631, 0.391853], [4.834383, 3.437385, 1.025243], [3.456531, 5.785109, 1.584039], [4.838466, 8.082309, 2.33989], [3.457464, 2.030553, 3.036059], [4.838068, 4.420551, 3.553732], [3.45688, 6.656228, 4.156928], [4.842564, 2.576361, 5.318584], [4.88553, 7.186665, 15.626803], [3.4726, 1.273876, 15.01706], [4.82932, 3.50372, 14.285439], [3.481762, 5.822279, 13.612885], [4.859677, -0.148095, 13.032466], [3.466821, 2.136932, 12.364402], [4.849883, 4.436107, 11.675748], [3.469508, 6.750059, 11.044569], [4.849282, 0.753004, 10.415351], [3.466076, 3.062174, 9.762036], [4.848604, 5.361446, 9.086958], [3.464559, 7.651759, 8.440459], [4.844931, 1.678108, 7.84243], [3.462439, 4.004319, 7.133607], [4.842822, 6.246223, 6.454071], [3.46176, 0.310375, 5.849828], [6.203441, 4.773471, 16.144385], [7.61124, 0.782561, 17.273448], [6.221554, 3.013407, 17.98649], [7.600699, 5.371487, 18.528088], [6.207598, -0.605136, 19.20167], [7.607317, 1.671292, 19.906619], [6.211671, 4.008863, 20.512552], [7.599532, 6.328893, 21.124342], [6.220506, 1.137288, 0.405374], [7.602509, 3.439775, 1.020892], [6.218942, 5.786761, 1.596339], [7.603611, 8.082226, 2.343591], [6.222236, 2.032284, 3.041147], [7.602314, 4.419179, 3.552693], [6.221739, 6.658322, 4.161524], [7.607751, 2.575677, 5.319604], [7.296983, 6.980402, 16.238373], [6.22563, 1.323549, 15.018458], [7.63723, 3.508381, 14.294181], [6.244884, 5.811069, 13.609963], [7.616798, -0.150749, 13.063798], [6.23659, 2.134831, 12.367281], [7.617888, 4.440832, 11.684583], [6.234574, 6.755426, 11.05714], [7.612628, 0.754068, 10.413908], [6.231385, 3.060586, 9.764326], [7.609934, 5.360574, 9.090617], [6.22767, 7.650579, 8.446531], [7.609436, 1.676427, 7.842573], [6.22649, 4.003604, 7.135099], [7.606822, 6.246492, 6.456152], [6.225336, 0.310327, 5.855015]]}, "relaxed_by_dft_angstrom": {"symbols": ["Pd", "Pd", "Pd", "Pd", "Pd", "Pd", "Pd", "Pd", "Pd", "Pd", "Pd", "Pd", "Pd", "Pd", "Pd", "Pd", "Pd", "Pd", "Pd", "Pd", "Pd", "Pd", "Pd", "Pd", "Pd", "Pd", "Pd", "Pd", "Pd", "Pd", "Pd", "Pd", "Pd", "Pd", "Pd", "Pd", "Pd", "Pd", "Pd", "Pd", "Pd", "Pd", "Pd", "Pd", "Pd", "Pd", "Pd", "Pd", "Pd", "Pd", "Pd", "Pd", "Pd", "Pd", "Pd", "Pd", "Pd", "Pd", "Pd", "Pd", "Pd", "Pd", "Pd", "Pd", "Pd", "Pd", "Pd", "Pd", "Pd", "Pd", "Pd", "Pd", "Pd", "Pd", "Pd", "Pd", "Pd", "Pd", "Pd", "Pd", "Cl", "Pd", "Pd", "Pd", "Pd", "Pd", "Pd", "Pd", "Pd", "Pd", "Pd", "Pd", "Pd", "Pd", "Pd", "Pd"], "cell": [[8.290332, 0.0, 0.0], [0.0, 8.290332, 0.0], [0.0, -0.829033, 21.45435]], "positions": [[0.723509, 4.92889, 16.138005], [2.086352, 0.784207, 17.326643], [0.681583, 3.024103, 17.900845], [2.072726, 5.421477, 18.447813], [0.696176, -0.628267, 19.179561], [2.072143, 1.670732, 19.897326], [0.693759, 4.002735, 20.473787], [2.072681, 6.320122, 21.101096], [0.693363, 1.134116, 0.395223], [2.074124, 3.440368, 1.007273], [0.693945, 5.783804, 1.581719], [2.075747, 8.08713, 2.32773], [0.695425, 2.043435, 3.040478], [2.076292, 4.427367, 3.54579], [0.696773, 6.672574, 4.152134], [2.079576, 2.582366, 5.317414], [2.141557, 7.185299, 15.575502], [0.721512, 1.275624, 15.024501], [2.089621, 3.510956, 14.302829], [0.708226, 5.836835, 13.610995], [2.087118, -0.148492, 13.018307], [0.707843, 2.13478, 12.375441], [2.089766, 4.433888, 11.681153], [0.703221, 6.749024, 11.048796], [2.087621, 0.755417, 10.420102], [0.702843, 3.05815, 9.762154], [2.082783, 5.358236, 9.082415], [0.701769, 7.6491, 8.449672], [2.08312, 1.676968, 7.843688], [0.699629, 4.004605, 7.136856], [2.07958, 6.249249, 6.446038], [0.698598, 0.31436, 5.859377], [3.456131, 4.881901, 16.154163], [4.827056, 0.820447, 17.343179], [3.446684, 3.049971, 17.943947], [4.837558, 5.411306, 18.461977], [3.456228, -0.63011, 19.155821], [4.827997, 1.671592, 19.924754], [3.452725, 4.01444, 20.481955], [4.835694, 6.327388, 21.108443], [3.453771, 1.130115, 0.387174], [4.835609, 3.44298, 1.024187], [3.456668, 5.786432, 1.579067], [4.838463, 8.089186, 2.333467], [3.457389, 2.041132, 3.037217], [4.838681, 4.43037, 3.556549], [3.457412, 6.673056, 4.1492], [4.841844, 2.57996, 5.320463], [4.837772, 7.174474, 15.643262], [3.467504, 1.267535, 15.023399], [4.828822, 3.501369, 14.286477], [3.474758, 5.820055, 13.607939], [4.863724, -0.150635, 13.039817], [3.468591, 2.136075, 12.368025], [4.851975, 4.435285, 11.679687], [3.471076, 6.74518, 11.035952], [4.850382, 0.753764, 10.426289], [3.467689, 3.062117, 9.75824], [4.850503, 5.358398, 9.083142], [3.465374, 7.650006, 8.443515], [4.845728, 1.675746, 7.847829], [3.462608, 4.005036, 7.133643], [4.84369, 6.249007, 6.447132], [3.46164, 0.314735, 5.857331], [6.203845, 4.776946, 16.152339], [7.622299, 0.766181, 17.293097], [6.226136, 3.005209, 17.979816], [7.598278, 5.373321, 18.516113], [6.214678, -0.613508, 19.200826], [7.608577, 1.669198, 19.917017], [6.21371, 4.008989, 20.50257], [7.601958, 6.326992, 21.12669], [6.220911, 1.140011, 0.406254], [7.602254, 3.443216, 1.026775], [6.218866, 5.788455, 1.591181], [7.603884, 8.090552, 2.339562], [6.221822, 2.042687, 3.046604], [7.603081, 4.431826, 3.558891], [6.221814, 6.675086, 4.155639], [7.607223, 2.581419, 5.322537], [7.29685, 7.02114, 16.140144], [6.224781, 1.325438, 15.035202], [7.634034, 3.510122, 14.295553], [6.240357, 5.812598, 13.611961], [7.617837, -0.146657, 13.070055], [6.23719, 2.134777, 12.377213], [7.61716, 4.436051, 11.687363], [6.23756, 6.750935, 11.055743], [7.613937, 0.754405, 10.427364], [6.232359, 3.057554, 9.76389], [7.61045, 5.35733, 9.088267], [6.228523, 7.648677, 8.453127], [7.609567, 1.673747, 7.848926], [6.226269, 4.003598, 7.137606], [7.607014, 6.248908, 6.449527], [6.225886, 0.3148, 5.863282]]}}, {"cell": "Σ9(221) tilt boundary with one Cl", "site": "interstitial, with like sites only 2.75 Å apart, 8 neighbours at 2.32–2.78 Å and the next at 3.46", "energy_from_the_grain_eV": -0.588, "k_mesh": [4, 4, 2], "energy_eV": -671705.9248668525, "stress_GPa": [[-0.3152, -0.0, -0.0], [-0.0, -1.6225, 0.0131], [-0.0, 0.0131, -2.8168]], "total_site_moment_bohr_magnetons": 0.0, "start_made_by": "relaxation in the learned potential PET-OMat", "start_angstrom": {"symbols": ["Pd", "Pd", "Pd", "Pd", "Pd", "Pd", "Pd", "Pd", "Pd", "Pd", "Pd", "Pd", "Pd", "Pd", "Pd", "Pd", "Pd", "Pd", "Pd", "Pd", "Pd", "Pd", "Pd", "Pd", "Pd", "Pd", "Pd", "Pd", "Pd", "Pd", "Pd", "Pd", "Pd", "Pd", "Pd", "Pd", "Pd", "Pd", "Pd", "Pd", "Pd", "Pd", "Pd", "Pd", "Pd", "Pd", "Pd", "Pd", "Pd", "Pd", "Pd", "Pd", "Pd", "Pd", "Pd", "Pd", "Pd", "Pd", "Pd", "Pd", "Pd", "Pd", "Pd", "Pd", "Pd", "Pd", "Pd", "Pd", "Pd", "Pd", "Pd", "Pd", "Pd", "Pd", "Pd", "Pd", "Pd", "Pd", "Pd", "Pd", "Pd", "Pd", "Pd", "Pd", "Pd", "Pd", "Pd", "Pd", "Pd", "Pd", "Pd", "Pd", "Pd", "Pd", "Pd", "Pd", "Cl"], "cell": [[8.290332, 0.0, 0.0], [0.0, 8.290332, 0.0], [0.0, -0.829033, 21.45435]], "positions": [[0.695744, 4.906935, 16.167991], [2.071151, 0.7896, 17.329054], [0.695744, 3.037703, 17.908273], [2.07532, 5.41701, 18.43947], [0.695744, -0.635337, 19.14891], [2.070818, 1.667397, 19.868657], [0.695744, 4.012795, 20.449397], [2.077281, 6.307374, 21.074453], [0.695744, 1.121668, 0.373463], [2.056543, 3.430967, 0.964158], [0.695744, 5.77349, 1.568277], [2.073056, 8.046808, 2.288964], [0.695744, 2.000692, 3.050668], [2.044217, 4.416785, 3.536786], [0.695744, 6.677641, 4.175627], [2.086522, 2.589764, 5.344449], [2.07665, 7.168489, 15.626787], [0.695744, 1.245952, 15.046896], [2.075681, 3.483796, 14.360027], [0.695744, 5.81021, 13.649991], [2.076826, -0.157644, 13.061621], [0.695744, 2.132503, 12.417676], [2.076051, 4.429245, 11.741371], [0.695744, 6.745781, 11.092858], [2.076208, 0.747569, 10.469569], [0.695744, 3.060905, 9.825872], [2.067338, 5.357426, 9.151447], [0.695744, 7.65001, 8.483905], [2.066815, 1.688534, 7.910048], [0.695744, 3.988012, 7.188308], [2.059738, 6.214015, 6.497206], [0.695744, 0.316096, 5.893526], [3.453008, 4.909193, 16.162437], [4.84091, 0.785606, 17.315485], [3.456304, 3.027246, 17.881336], [4.84091, 5.405023, 18.417469], [3.457692, -0.646636, 19.113787], [4.84091, 1.659137, 19.835556], [3.450924, 3.993185, 20.413553], [4.84091, 6.271399, 21.028318], [3.451988, 1.114382, 0.295877], [4.84091, 3.423912, 0.898524], [3.432659, 5.713782, 1.528572], [4.84091, 7.932552, 2.10243], [3.378953, 2.124365, 2.882495], [4.84091, 4.412947, 3.456314], [3.428555, 6.583842, 4.175767], [4.84091, 2.766732, 5.430239], [4.84091, 7.161386, 15.624974], [3.456914, 1.246738, 15.049192], [4.84091, 3.48272, 14.365077], [3.458186, 5.807732, 13.651886], [4.84091, -0.158474, 13.067155], [3.458434, 2.131027, 12.424254], [4.84091, 4.425392, 11.748032], [3.458791, 6.737442, 11.105394], [4.84091, 0.744181, 10.481004], [3.456828, 3.054795, 9.838205], [4.84091, 5.348946, 9.161635], [3.456241, 7.629164, 8.529068], [4.84091, 1.690679, 7.927493], [3.434276, 4.014643, 7.241033], [4.84091, 6.204304, 6.494918], [3.402458, 0.262244, 6.038387], [6.228813, 4.909193, 16.162437], [7.610669, 0.7896, 17.329054], [6.225516, 3.027246, 17.881336], [7.6065, 5.41701, 18.43947], [6.224128, -0.646636, 19.113787], [7.611003, 1.667397, 19.868657], [6.230897, 3.993185, 20.413553], [7.60454, 6.307374, 21.074453], [6.229832, 1.114382, 0.295877], [7.625278, 3.430967, 0.964158], [6.249161, 5.713782, 1.528572], [7.608764, 8.046808, 2.288964], [6.302867, 2.124365, 2.882495], [7.637604, 4.416785, 3.536786], [6.253265, 6.583842, 4.175767], [7.595299, 2.589764, 5.344449], [7.60517, 7.168489, 15.626787], [6.224906, 1.246738, 15.049192], [7.606139, 3.483796, 14.360027], [6.223634, 5.807732, 13.651886], [7.604994, -0.157644, 13.061621], [6.223387, 2.131027, 12.424254], [7.605769, 4.429245, 11.741371], [6.223029, 6.737442, 11.105394], [7.605612, 0.747569, 10.469569], [6.224993, 3.054795, 9.838205], [7.614482, 5.357426, 9.151447], [6.225579, 7.629164, 8.529068], [7.615005, 1.688534, 7.910048], [6.247544, 4.014643, 7.241033], [7.622082, 6.214015, 6.497206], [6.279362, 0.262244, 6.038387], [4.84091, 0.747858, 4.15073]]}, "relaxed_by_dft_angstrom": {"symbols": ["Pd", "Pd", "Pd", "Pd", "Pd", "Pd", "Pd", "Pd", "Pd", "Pd", "Pd", "Pd", "Pd", "Pd", "Pd", "Pd", "Pd", "Pd", "Pd", "Pd", "Pd", "Pd", "Pd", "Pd", "Pd", "Pd", "Pd", "Pd", "Pd", "Pd", "Pd", "Pd", "Pd", "Pd", "Pd", "Pd", "Pd", "Pd", "Pd", "Pd", "Pd", "Pd", "Pd", "Pd", "Pd", "Pd", "Pd", "Pd", "Pd", "Pd", "Pd", "Pd", "Pd", "Pd", "Pd", "Pd", "Pd", "Pd", "Pd", "Pd", "Pd", "Pd", "Pd", "Pd", "Pd", "Pd", "Pd", "Pd", "Pd", "Pd", "Pd", "Pd", "Pd", "Pd", "Pd", "Pd", "Pd", "Pd", "Pd", "Pd", "Pd", "Pd", "Pd", "Pd", "Pd", "Pd", "Pd", "Pd", "Pd", "Pd", "Pd", "Pd", "Pd", "Pd", "Pd", "Pd", "Cl"], "cell": [[8.290332, 0.0, 0.0], [0.0, 8.290332, 0.0], [0.0, -0.829033, 21.45435]], "positions": [[0.695744, 4.911069, 16.172088], [2.070847, 0.771191, 17.334697], [0.695744, 3.026009, 17.9038], [2.076985, 5.403271, 18.441946], [0.695744, -0.644071, 19.154414], [2.070447, 1.670549, 19.870416], [0.695744, 4.011452, 20.453378], [2.077467, 6.307148, 21.081114], [0.695744, 1.130748, 0.368283], [2.056241, 3.436776, 0.975523], [0.695744, 5.776781, 1.578835], [2.069945, 8.060934, 2.280912], [0.695744, 2.026581, 3.053986], [2.04813, 4.439779, 3.559306], [0.695744, 6.71568, 4.173402], [2.090549, 2.576448, 5.338369], [2.077265, 7.166083, 15.61533], [0.695744, 1.242328, 15.055515], [2.074472, 3.483759, 14.366304], [0.695744, 5.809668, 13.645108], [2.076424, -0.158338, 13.056135], [0.695744, 2.136826, 12.428862], [2.076563, 4.429011, 11.744149], [0.695744, 6.738233, 11.081108], [2.075629, 0.752731, 10.482576], [0.695744, 3.062999, 9.82495], [2.066708, 5.350243, 9.139906], [0.695744, 7.6499, 8.492997], [2.068217, 1.691526, 7.923244], [0.695744, 3.980326, 7.177597], [2.059791, 6.209691, 6.486853], [0.695744, 0.318427, 5.925883], [3.451773, 4.910322, 16.159299], [4.84091, 0.765755, 17.319516], [3.457505, 3.016568, 17.871358], [4.84091, 5.39203, 18.410994], [3.457285, -0.656228, 19.117568], [4.84091, 1.658533, 19.82942], [3.450512, 3.989693, 20.411215], [4.84091, 6.266118, 21.021432], [3.452221, 1.121434, 0.289091], [4.84091, 3.423007, 0.896924], [3.433935, 5.714116, 1.522676], [4.84091, 7.93141, 2.082522], [3.374799, 2.131658, 2.885194], [4.84091, 4.425057, 3.455682], [3.42708, 6.608781, 4.165283], [4.84091, 2.759324, 5.419746], [4.84091, 7.157962, 15.612339], [3.45727, 1.245141, 15.055844], [4.84091, 3.483574, 14.368162], [3.457889, 5.809695, 13.644394], [4.84091, -0.158329, 13.060809], [3.458044, 2.1349, 12.433912], [4.84091, 4.425607, 11.751269], [3.460037, 6.73281, 11.091184], [4.84091, 0.750181, 10.490431], [3.457451, 3.056345, 9.840444], [4.84091, 5.340961, 9.150404], [3.454546, 7.628429, 8.535916], [4.84091, 1.696679, 7.938288], [3.434651, 4.008953, 7.235117], [4.84091, 6.20566, 6.487427], [3.410167, 0.264591, 6.054644], [6.230047, 4.910322, 16.159299], [7.610974, 0.771191, 17.334697], [6.224315, 3.016568, 17.871358], [7.604835, 5.403271, 18.441946], [6.224535, -0.656228, 19.117568], [7.611373, 1.670549, 19.870416], [6.231308, 3.989693, 20.411215], [7.604353, 6.307148, 21.081114], [6.229599, 1.121434, 0.289091], [7.62558, 3.436776, 0.975523], [6.247885, 5.714116, 1.522676], [7.611875, 8.060934, 2.280912], [6.307021, 2.131658, 2.885194], [7.63369, 4.439779, 3.559306], [6.25474, 6.608781, 4.165283], [7.591271, 2.576448, 5.338369], [7.604555, 7.166083, 15.61533], [6.22455, 1.245141, 15.055844], [7.607348, 3.483759, 14.366304], [6.223931, 5.809695, 13.644394], [7.605396, -0.158338, 13.056135], [6.223776, 2.1349, 12.433912], [7.605258, 4.429011, 11.744149], [6.221783, 6.73281, 11.091184], [7.606191, 0.752731, 10.482576], [6.22437, 3.056345, 9.840444], [7.615112, 5.350243, 9.139906], [6.227274, 7.628429, 8.535916], [7.613603, 1.691526, 7.923244], [6.247169, 4.008953, 7.235117], [7.622029, 6.209691, 6.486853], [6.271653, 0.264591, 6.054644], [4.84091, 0.717413, 4.132208]]}}, {"cell": "clean Σ5(100) twist boundary", "k_mesh": [4, 4, 2], "energy_eV": -698565.9906423743, "stress_GPa": [[2.1605, 0.0, -0.0], [0.0, 2.1605, -0.0], [-0.0, -0.0, -0.3227]], "total_site_moment_bohr_magnetons": 0.0, "start_made_by": "relaxation in the learned potential PET-OMat", "start_angstrom": {"symbols": ["Pd", "Pd", "Pd", "Pd", "Pd", "Pd", "Pd", "Pd", "Pd", "Pd", "Pd", "Pd", "Pd", "Pd", "Pd", "Pd", "Pd", "Pd", "Pd", "Pd", "Pd", "Pd", "Pd", "Pd", "Pd", "Pd", "Pd", "Pd", "Pd", "Pd", "Pd", "Pd", "Pd", "Pd", "Pd", "Pd", "Pd", "Pd", "Pd", "Pd", "Pd", "Pd", "Pd", "Pd", "Pd", "Pd", "Pd", "Pd", "Pd", "Pd", "Pd", "Pd", "Pd", "Pd", "Pd", "Pd", "Pd", "Pd", "Pd", "Pd", "Pd", "Pd", "Pd", "Pd", "Pd", "Pd", "Pd", "Pd", "Pd", "Pd", "Pd", "Pd", "Pd", "Pd", "Pd", "Pd", "Pd", "Pd", "Pd", "Pd", "Pd", "Pd", "Pd", "Pd", "Pd", "Pd", "Pd", "Pd", "Pd", "Pd", "Pd", "Pd", "Pd", "Pd", "Pd", "Pd", "Pd", "Pd", "Pd", "Pd"], "cell": [[8.290332, -2.763444, 0.0], [2.763444, 8.290332, 0.0], [0.0, 0.0, 20.149965]], "positions": [[8.56476, 2.975949, 16.29639], [3.108449, 2.921573, 16.29639], [2.983496, 5.668816, 16.29639], [0.290629, 0.087552, 16.29639], [8.57286, 0.150028, 16.052648], [9.954582, 4.295194, 18.255777], [4.441888, 4.322598, 18.193083], [7.218542, 1.517556, 18.193083], [1.636847, 1.545944, 18.193083], [1.650056, 4.267791, 18.193083], [0.291042, 0.158407, 0.010565], [8.57286, 0.150028, 0.010565], [8.564347, 2.905094, 0.010565], [3.037594, 2.921986, 0.010565], [3.054351, 5.668403, 0.010565], [1.636847, 1.545944, 1.978013], [1.650056, 4.267791, 1.978013], [9.954582, 4.295194, 1.915319], [4.441888, 4.322598, 1.978013], [7.218542, 1.517556, 1.978013], [3.108449, 2.921573, 3.874706], [2.983496, 5.668816, 3.874706], [5.817517, 2.850996, 3.874706], [8.57286, 0.150028, 4.118448], [8.56476, 2.975949, 3.874706], [8.25255, 2.039318, 13.949689], [2.171818, 3.233783, 13.949689], [9.954582, 4.295194, 14.193431], [6.683571, -0.170282, 13.949689], [0.602839, 1.024183, 13.949689], [1.945682, 5.154667, 12.052995], [4.146263, 3.435722, 12.052995], [6.331666, 1.813182, 12.052995], [8.57286, 0.150028, 11.990302], [8.050611, 4.013763, 12.052995], [6.626639, -0.1281, 10.085548], [0.560657, 0.967251, 10.085548], [8.294732, 2.09625, 10.085548], [2.22875, 3.191601, 10.085548], [9.954582, 4.295194, 10.085548], [8.57286, 0.150028, 8.180794], [2.523723, 1.250319, 8.118101], [1.945682, 5.154667, 8.118101], [4.146263, 3.435722, 8.118101], [6.331666, 1.813182, 8.118101], [2.171818, 3.233783, 6.221407], [9.954582, 4.295194, 5.977665], [6.683571, -0.170282, 6.221407], [0.602839, 1.024183, 6.221407], [8.25255, 2.039318, 6.221407], [3.037872, 0.212505, 16.29639], [8.635337, 5.685017, 16.29639], [5.74694, 0.141928, 16.29639], [5.817517, 2.850996, 16.29639], [5.809416, 5.676916, 16.052648], [4.427694, 1.53175, 18.255777], [7.205332, -1.20429, 18.193083], [4.455098, 7.044445, 18.193083], [7.163735, 4.309388, 18.193083], [4.4135, -1.259097, 18.193083], [5.81793, 2.921851, 0.010565], [5.809416, 5.676916, 0.010565], [3.037459, 0.14165, 0.010565], [8.564482, 5.68543, 0.010565], [5.817795, 0.141515, 0.010565], [7.163735, 4.309388, 1.978013], [4.4135, -1.259097, 1.978013], [4.427694, 1.53175, 1.915319], [7.205332, -1.20429, 1.978013], [4.455098, 7.044445, 1.978013], [8.635337, 5.685017, 3.874706], [5.74694, 0.141928, 3.874706], [0.290629, 0.087552, 3.874706], [5.809416, 5.676916, 4.118448], [3.037872, 0.212505, 3.874706], [2.725662, -0.724126, 13.949689], [7.698706, 5.997227, 13.949689], [4.427694, 1.53175, 14.193431], [3.920127, 5.356606, 13.949689], [6.129727, 3.787627, 13.949689], [4.709126, -0.372221, 12.052995], [6.909707, -2.091166, 12.052995], [3.568222, 7.34007, 12.052995], [5.809416, 5.676916, 11.990302], [2.523723, 1.250319, 12.052995], [3.863195, 5.398788, 10.085548], [6.087545, 3.730695, 10.085548], [2.767844, -0.667194, 10.085548], [7.755638, 5.955045, 10.085548], [4.427694, 1.53175, 10.085548], [5.809416, 5.676916, 8.180794], [8.050611, 4.013763, 8.118101], [4.709126, -0.372221, 8.118101], [6.909707, -2.091166, 8.118101], [3.568222, 7.34007, 8.118101], [7.698706, 5.997227, 6.221407], [4.427694, 1.53175, 5.977665], [3.920127, 5.356606, 6.221407], [6.129727, 3.787627, 6.221407], [2.725662, -0.724126, 6.221407]]}, "relaxed_by_dft_angstrom": {"symbols": ["Pd", "Pd", "Pd", "Pd", "Pd", "Pd", "Pd", "Pd", "Pd", "Pd", "Pd", "Pd", "Pd", "Pd", "Pd", "Pd", "Pd", "Pd", "Pd", "Pd", "Pd", "Pd", "Pd", "Pd", "Pd", "Pd", "Pd", "Pd", "Pd", "Pd", "Pd", "Pd", "Pd", "Pd", "Pd", "Pd", "Pd", "Pd", "Pd", "Pd", "Pd", "Pd", "Pd", "Pd", "Pd", "Pd", "Pd", "Pd", "Pd", "Pd", "Pd", "Pd", "Pd", "Pd", "Pd", "Pd", "Pd", "Pd", "Pd", "Pd", "Pd", "Pd", "Pd", "Pd", "Pd", "Pd", "Pd", "Pd", "Pd", "Pd", "Pd", "Pd", "Pd", "Pd", "Pd", "Pd", "Pd", "Pd", "Pd", "Pd", "Pd", "Pd", "Pd", "Pd", "Pd", "Pd", "Pd", "Pd", "Pd", "Pd", "Pd", "Pd", "Pd", "Pd", "Pd", "Pd", "Pd", "Pd", "Pd", "Pd"], "cell": [[8.290332, -2.763444, 0.0], [2.763444, 8.290332, 0.0], [0.0, 0.0, 20.149965]], "positions": [[8.561936, 2.984952, 16.293233], [3.117452, 2.924397, 16.293233], [2.974493, 5.665992, 16.293233], [0.293453, 0.078549, 16.293233], [8.57286, 0.150028, 16.050389], [9.954582, 4.295194, 18.257148], [4.439693, 4.324836, 18.194437], [7.22078, 1.519752, 18.194437], [1.634609, 1.543749, 18.194437], [1.652252, 4.265553, 18.194437], [0.287101, 0.160391, 0.010565], [8.57286, 0.150028, 0.010565], [8.568288, 2.90311, 0.010565], [3.03561, 2.918045, 0.010565], [3.056334, 5.672344, 0.010565], [1.634609, 1.543749, 1.976659], [1.652252, 4.265553, 1.976659], [9.954582, 4.295194, 1.913948], [4.439693, 4.324836, 1.976659], [7.22078, 1.519752, 1.976659], [3.117452, 2.924397, 3.877863], [2.974493, 5.665992, 3.877863], [5.820341, 2.841993, 3.877863], [8.57286, 0.150028, 4.120707], [8.561936, 2.984952, 3.877863], [8.244889, 2.03381, 13.952845], [2.16631, 3.241444, 13.952845], [9.954582, 4.295194, 14.19569], [6.689079, -0.177943, 13.952845], [0.6105, 1.029691, 13.952845], [1.948781, 5.15514, 12.051642], [4.143164, 3.435249, 12.051642], [6.331193, 1.816281, 12.051642], [8.57286, 0.150028, 11.988931], [8.051084, 4.010664, 12.051642], [6.627417, -0.123757, 10.085548], [0.556313, 0.968029, 10.085548], [8.299075, 2.095472, 10.085548], [2.227972, 3.187257, 10.085548], [9.954582, 4.295194, 10.085548], [8.57286, 0.150028, 8.182165], [2.524196, 1.24722, 8.119454], [1.948781, 5.15514, 8.119454], [4.143164, 3.435249, 8.119454], [6.331193, 1.816281, 8.119454], [2.16631, 3.241444, 6.21825], [9.954582, 4.295194, 5.975406], [6.689079, -0.177943, 6.21825], [0.6105, 1.029691, 6.21825], [8.244889, 2.03381, 6.21825], [3.035048, 0.221508, 16.293233], [8.64434, 5.687841, 16.293233], [5.737937, 0.139104, 16.293233], [5.820341, 2.841993, 16.293233], [5.809416, 5.676916, 16.050389], [4.427694, 1.53175, 18.257148], [7.203137, -1.202052, 18.194437], [4.457336, 7.04664, 18.194437], [7.161497, 4.307193, 18.194437], [4.415696, -1.261335, 18.194437], [5.813989, 2.923835, 0.010565], [5.809416, 5.676916, 0.010565], [3.0414, 0.139666, 0.010565], [8.562498, 5.681489, 0.010565], [5.819778, 0.145456, 0.010565], [7.161497, 4.307193, 1.976659], [4.415696, -1.261335, 1.976659], [4.427694, 1.53175, 1.913948], [7.203137, -1.202052, 1.976659], [4.457336, 7.04664, 1.976659], [8.64434, 5.687841, 3.877863], [5.737937, 0.139104, 3.877863], [0.293453, 0.078549, 3.877863], [5.809416, 5.676916, 4.120707], [3.035048, 0.221508, 3.877863], [2.718001, -0.729634, 13.952845], [7.693198, 6.004888, 13.952845], [4.427694, 1.53175, 14.19569], [3.925635, 5.348945, 13.952845], [6.137388, 3.793135, 13.952845], [4.712225, -0.371748, 12.051642], [6.906608, -2.091639, 12.051642], [3.567749, 7.343169, 12.051642], [5.809416, 5.676916, 11.988931], [2.524196, 1.24722, 12.051642], [3.863973, 5.403131, 10.085548], [6.083201, 3.731473, 10.085548], [2.772187, -0.667972, 10.085548], [7.75486, 5.950701, 10.085548], [4.427694, 1.53175, 10.085548], [5.809416, 5.676916, 8.182165], [8.051084, 4.010664, 8.119454], [4.712225, -0.371748, 8.119454], [6.906608, -2.091639, 8.119454], [3.567749, 7.343169, 8.119454], [7.693198, 6.004888, 6.21825], [4.427694, 1.53175, 5.975406], [3.925635, 5.348945, 6.21825], [6.137388, 3.793135, 6.21825], [2.718001, -0.729634, 6.21825]]}}, {"cell": "Σ5(100) twist boundary with one Cl", "site": "in place of one Pd, 0.6 Å from site 1, with like sites only 2.55 Å apart, 4 neighbours at 2.33–2.54 Å and the next at 2.86", "energy_from_the_grain_eV": -0.987, "k_mesh": [4, 4, 2], "energy_eV": -692663.5036588287, "stress_GPa": [[1.6466, 0.0683, 0.0849], [0.0683, 1.7199, 0.0904], [0.0849, 0.0904, -0.7122]], "total_site_moment_bohr_magnetons": 0.0, "start_made_by": "relaxation in the learned potential PET-OMat", "start_angstrom": {"symbols": ["Pd", "Pd", "Pd", "Pd", "Pd", "Pd", "Pd", "Pd", "Pd", "Pd", "Pd", "Pd", "Pd", "Pd", "Pd", "Pd", "Pd", "Pd", "Pd", "Pd", "Pd", "Pd", "Pd", "Pd", "Pd", "Pd", "Pd", "Pd", "Pd", "Pd", "Pd", "Pd", "Pd", "Pd", "Pd", "Pd", "Pd", "Pd", "Pd", "Pd", "Pd", "Pd", "Pd", "Pd", "Pd", "Pd", "Pd", "Pd", "Pd", "Pd", "Pd", "Cl", "Pd", "Pd", "Pd", "Pd", "Pd", "Pd", "Pd", "Pd", "Pd", "Pd", "Pd", "Pd", "Pd", "Pd", "Pd", "Pd", "Pd", "Pd", "Pd", "Pd", "Pd", "Pd", "Pd", "Pd", "Pd", "Pd", "Pd", "Pd", "Pd", "Pd", "Pd", "Pd", "Pd", "Pd", "Pd", "Pd", "Pd", "Pd", "Pd", "Pd", "Pd", "Pd", "Pd", "Pd", "Pd", "Pd", "Pd", "Pd"], "cell": [[8.290332, -2.763444, 0.0], [2.763444, 8.290332, 0.0], [0.0, 0.0, 20.149965]], "positions": [[8.54421, 2.942395, 16.338454], [3.088212, 2.893984, 16.317635], [2.958661, 5.613833, 16.29688], [0.325996, 0.058932, 16.289476], [8.556953, 0.168107, 16.073185], [9.960341, 4.272404, 18.295371], [4.416041, 4.308241, 18.22935], [7.193704, 1.507258, 18.219964], [1.60436, 1.52783, 18.217073], [1.639141, 4.243073, 18.232996], [0.267797, 0.152049, 0.025577], [8.550782, 0.137272, 0.031538], [8.549746, 2.893063, 0.028327], [3.016506, 2.898932, 0.037331], [3.049607, 5.653691, 0.042435], [1.615521, 1.530648, 1.990664], [1.633849, 4.255437, 1.990204], [9.942243, 4.287981, 1.925586], [4.427703, 4.315252, 1.994101], [7.203165, 1.508143, 1.990475], [3.102509, 2.913405, 3.88484], [2.958428, 5.653722, 3.890671], [5.806945, 2.836396, 3.889416], [8.562444, 0.149616, 4.131159], [8.547655, 2.980478, 3.885194], [8.269409, 2.052549, 13.944471], [2.189642, 3.276145, 13.960808], [10.063338, 4.236223, 14.080635], [6.701658, -0.108483, 13.951906], [0.624936, 1.092804, 13.948195], [1.974758, 5.165175, 12.027427], [4.163922, 3.456297, 12.042773], [6.341896, 1.839251, 12.04169], [8.589381, 0.17836, 11.978682], [8.05839, 4.041512, 12.059255], [6.63375, -0.10161, 10.089096], [0.566506, 0.995939, 10.085461], [8.310084, 2.119855, 10.083919], [2.244101, 3.210556, 10.077066], [9.963899, 4.324708, 10.092403], [8.581214, 0.170755, 8.186355], [2.534687, 1.270483, 8.119979], [1.959679, 5.180008, 8.126381], [4.156188, 3.458766, 8.118552], [6.340166, 1.840074, 8.124293], [2.172373, 3.267525, 6.224018], [9.956436, 4.309952, 5.984033], [6.698002, -0.152854, 6.227917], [0.618387, 1.0496, 6.221634], [8.253555, 2.053726, 6.23086], [3.026307, 0.201005, 16.320088], [8.90505, 5.348205, 15.864561], [5.717639, 0.18273, 16.303612], [5.790605, 2.874285, 16.315002], [5.723157, 5.676436, 16.080028], [4.404203, 1.517982, 18.280917], [7.165674, -1.217355, 18.184254], [4.449187, 7.027896, 18.224483], [7.137608, 4.307497, 18.225238], [4.412172, -1.280173, 18.185453], [5.791719, 2.905704, 0.037383], [5.803486, 5.668475, 0.030321], [3.022796, 0.129231, 0.032327], [8.549315, 5.673701, 0.013091], [5.800421, 0.126639, 0.020425], [7.149932, 4.298421, 1.98787], [4.40521, -1.271548, 1.990234], [4.41538, 1.51766, 1.92971], [7.186113, -1.211837, 1.991171], [4.445031, 7.035933, 1.992334], [8.633341, 5.676571, 3.886034], [5.724552, 0.127588, 3.893782], [0.281599, 0.07096, 3.892167], [5.800767, 5.677302, 4.131051], [3.023132, 0.216858, 3.885301], [2.682763, -0.6791, 13.961368], [7.658955, 6.081075, 14.035688], [4.420138, 1.550095, 14.203728], [3.967517, 5.344326, 13.948764], [6.151556, 3.788131, 13.958169], [4.712677, -0.350645, 12.065818], [6.906765, -2.052063, 12.065516], [3.596881, 7.372783, 12.027811], [5.838043, 5.705642, 12.006829], [2.539651, 1.280691, 12.043733], [3.886891, 5.426928, 10.083066], [6.099265, 3.75853, 10.088511], [2.789964, -0.64404, 10.084493], [7.765677, 5.976532, 10.091213], [4.440027, 1.555627, 10.082576], [5.822379, 5.697387, 8.183557], [8.061423, 4.035468, 8.124443], [4.723081, -0.349572, 8.122776], [6.915038, -2.069584, 8.123428], [3.576591, 7.367683, 8.126656], [7.70072, 6.030354, 6.222706], [4.429375, 1.547185, 5.981931], [3.933228, 5.374207, 6.226146], [6.14819, 3.812933, 6.218801], [2.724369, -0.710525, 6.228877]]}, "relaxed_by_dft_angstrom": {"symbols": ["Pd", "Pd", "Pd", "Pd", "Pd", "Pd", "Pd", "Pd", "Pd", "Pd", "Pd", "Pd", "Pd", "Pd", "Pd", "Pd", "Pd", "Pd", "Pd", "Pd", "Pd", "Pd", "Pd", "Pd", "Pd", "Pd", "Pd", "Pd", "Pd", "Pd", "Pd", "Pd", "Pd", "Pd", "Pd", "Pd", "Pd", "Pd", "Pd", "Pd", "Pd", "Pd", "Pd", "Pd", "Pd", "Pd", "Pd", "Pd", "Pd", "Pd", "Pd", "Cl", "Pd", "Pd", "Pd", "Pd", "Pd", "Pd", "Pd", "Pd", "Pd", "Pd", "Pd", "Pd", "Pd", "Pd", "Pd", "Pd", "Pd", "Pd", "Pd", "Pd", "Pd", "Pd", "Pd", "Pd", "Pd", "Pd", "Pd", "Pd", "Pd", "Pd", "Pd", "Pd", "Pd", "Pd", "Pd", "Pd", "Pd", "Pd", "Pd", "Pd", "Pd", "Pd", "Pd", "Pd", "Pd", "Pd", "Pd", "Pd"], "cell": [[8.290332, -2.763444, 0.0], [2.763444, 8.290332, 0.0], [0.0, 0.0, 20.149965]], "positions": [[8.543525, 2.942634, 16.338211], [3.08755, 2.894086, 16.317644], [2.962191, 5.614373, 16.299402], [0.325483, 0.062016, 16.286955], [8.564287, 0.1733, 16.074859], [9.959915, 4.271392, 18.292287], [4.419429, 4.30801, 18.229144], [7.191372, 1.503238, 18.222576], [1.610736, 1.530513, 18.220978], [1.638198, 4.244717, 18.234597], [0.267165, 0.151766, 0.026472], [8.549486, 0.136993, 0.032024], [8.550336, 2.893407, 0.028069], [3.017898, 2.899146, 0.036606], [3.049289, 5.655526, 0.040238], [1.614256, 1.530942, 1.992376], [1.63529, 4.255303, 1.989694], [9.943783, 4.287749, 1.925444], [4.429474, 4.316157, 1.995609], [7.203105, 1.505984, 1.991132], [3.102625, 2.911572, 3.885355], [2.961109, 5.6543, 3.891441], [5.809814, 2.834396, 3.889351], [8.563978, 0.150004, 4.131392], [8.551766, 2.978026, 3.883597], [8.268772, 2.059895, 13.944245], [2.185172, 3.279574, 13.9609], [10.070294, 4.232451, 14.085956], [6.694068, -0.101894, 13.942535], [0.616135, 1.093585, 13.946834], [1.975161, 5.164864, 12.025388], [4.161822, 3.454815, 12.043246], [6.34015, 1.838988, 12.0383], [8.588822, 0.180877, 11.978754], [8.06009, 4.03906, 12.06034], [6.634061, -0.104131, 10.089304], [0.567687, 0.996074, 10.083588], [8.309731, 2.120093, 10.081342], [2.243348, 3.212126, 10.076847], [9.964853, 4.323373, 10.091738], [8.583171, 0.171684, 8.184293], [2.535036, 1.270769, 8.119123], [1.959776, 5.180297, 8.123869], [4.158761, 3.458811, 8.118989], [6.339861, 1.836559, 8.123763], [2.175142, 3.267509, 6.223534], [9.957566, 4.307292, 5.984112], [6.697796, -0.154892, 6.228896], [0.621082, 1.047275, 6.22127], [8.253618, 2.052175, 6.230402], [3.023234, 0.202079, 16.318643], [8.883495, 5.38562, 15.887162], [5.722668, 0.178591, 16.303639], [5.792496, 2.876982, 16.314107], [5.718701, 5.680453, 16.077218], [4.406191, 1.517132, 18.280833], [7.169996, -1.216792, 18.182497], [4.448059, 7.03117, 18.226494], [7.138004, 4.302502, 18.227685], [4.40756, -1.278912, 18.184347], [5.793384, 2.904854, 0.038482], [5.80472, 5.669564, 0.030298], [3.023096, 0.127641, 0.034005], [8.548925, 5.675323, 0.009438], [5.79958, 0.123127, 0.020563], [7.151533, 4.296839, 1.987339], [4.403197, -1.272732, 1.993379], [4.414129, 1.51713, 1.931577], [7.184591, -1.212353, 1.991788], [4.444939, 7.035305, 1.99354], [8.6316, 5.672734, 3.885315], [5.723449, 0.124933, 3.894573], [0.278828, 0.072349, 3.891701], [5.804514, 5.676186, 4.131142], [3.020295, 0.215986, 3.887744], [2.679436, -0.675698, 13.960371], [7.658967, 6.075129, 14.025464], [4.419038, 1.548966, 14.204979], [3.96153, 5.349028, 13.946815], [6.145245, 3.785642, 13.953033], [4.709714, -0.350125, 12.063245], [6.912401, -2.054204, 12.064215], [3.598593, 7.370862, 12.023341], [5.837494, 5.705012, 12.009616], [2.53668, 1.281897, 12.046069], [3.888087, 5.425823, 10.082385], [6.100417, 3.757523, 10.088685], [2.790384, -0.645207, 10.084292], [7.766822, 5.974459, 10.09515], [4.43861, 1.555054, 10.08248], [5.824071, 5.696786, 8.184127], [8.06039, 4.035209, 8.123126], [4.723801, -0.352159, 8.124359], [6.917745, -2.071073, 8.122758], [3.578048, 7.366156, 8.126007], [7.703009, 6.026706, 6.224102], [4.430215, 1.544678, 5.981323], [3.935406, 5.374174, 6.226128], [6.147548, 3.809216, 6.219346], [2.729572, -0.712668, 6.23121]]}}, {"cell": "Σ5(100) twist boundary with one Cl", "site": "in place of one Pd, 0.6 Å from site 2, 4 neighbours at 2.54 Å and the next at 2.99", "energy_from_the_grain_eV": -0.753, "k_mesh": [4, 4, 2], "energy_eV": -692663.2625119353, "stress_GPa": [[1.4658, 0.0, -0.0], [0.0, 1.4658, -0.0], [-0.0, -0.0, -0.9865]], "total_site_moment_bohr_magnetons": 0.0, "start_made_by": "relaxation in the learned potential PET-OMat", "start_angstrom": {"symbols": ["Pd", "Pd", "Pd", "Pd", "Pd", "Pd", "Pd", "Pd", "Pd", "Pd", "Pd", "Pd", "Pd", "Pd", "Pd", "Pd", "Pd", "Pd", "Pd", "Pd", "Pd", "Pd", "Pd", "Pd", "Pd", "Pd", "Pd", "Pd", "Pd", "Pd", "Pd", "Pd", "Pd", "Pd", "Pd", "Pd", "Pd", "Pd", "Pd", "Pd", "Pd", "Pd", "Pd", "Pd", "Pd", "Pd", "Pd", "Pd", "Pd", "Pd", "Pd", "Pd", "Pd", "Pd", "Pd", "Pd", "Pd", "Pd", "Pd", "Pd", "Pd", "Pd", "Pd", "Pd", "Pd", "Pd", "Pd", "Pd", "Pd", "Pd", "Pd", "Pd", "Pd", "Pd", "Pd", "Pd", "Pd", "Cl", "Pd", "Pd", "Pd", "Pd", "Pd", "Pd", "Pd", "Pd", "Pd", "Pd", "Pd", "Pd", "Pd", "Pd", "Pd", "Pd", "Pd", "Pd", "Pd", "Pd", "Pd", "Pd"], "cell": [[8.290332, -2.763444, 0.0], [2.763444, 8.290332, 0.0], [0.0, 0.0, 20.149965]], "positions": [[8.600997, 2.967731, 16.294022], [3.061687, 2.99064, 16.328201], [2.9959, 5.707805, 16.294022], [0.255826, 0.102707, 16.294022], [8.573578, 0.153497, 16.050788], [9.9553, 4.298663, 18.272482], [4.447636, 4.350409, 18.219325], [7.243601, 1.515995, 18.219325], [1.613222, 1.554444, 18.219325], [1.666933, 4.277611, 18.208176], [0.279801, 0.166823, 0.026943], [8.573578, 0.153497, 0.028664], [8.577022, 2.903616, 0.026943], [3.037971, 2.926533, 0.019806], [3.060014, 5.68383, 0.026943], [1.635082, 1.548847, 1.982657], [1.655215, 4.267845, 1.986379], [9.9553, 4.298663, 1.924593], [4.442039, 4.328549, 1.982657], [7.221741, 1.521591, 1.982657], [3.121329, 2.928379, 3.878153], [2.97579, 5.66943, 3.879476], [5.821571, 2.842301, 3.878153], [8.573578, 0.153497, 4.12408], [8.562622, 2.98784, 3.879476], [8.219053, 2.067141, 13.936848], [2.107666, 3.278135, 13.928023], [9.9553, 4.298663, 14.174866], [6.749157, -0.207697, 13.928023], [0.63777, 1.003297, 13.936848], [1.940345, 5.161908, 12.020638], [4.13676, 3.44096, 12.034013], [6.334152, 1.826871, 12.034013], [8.573578, 0.153497, 11.962416], [8.055101, 4.023285, 12.020638], [6.629031, -0.117657, 10.071475], [0.554479, 0.968804, 10.060041], [8.302343, 2.101634, 10.060041], [2.227792, 3.188094, 10.071475], [9.9553, 4.298663, 10.062131], [8.573578, 0.153497, 8.17157], [2.528779, 1.250498, 8.111759], [1.948725, 5.157347, 8.106162], [4.143691, 3.434851, 8.111759], [6.328044, 1.81994, 8.111759], [2.166834, 3.244329, 6.213035], [9.9553, 4.298663, 5.968178], [6.689989, -0.173891, 6.213035], [0.613416, 1.033732, 6.21451], [8.243407, 2.036706, 6.21451], [2.97299, 0.168494, 16.328201], [8.624367, 5.652965, 16.294022], [5.795136, 0.079798, 16.328201], [5.883833, 2.901944, 16.328201], [5.810134, 5.680385, 16.050788], [4.428412, 1.535219, 18.274627], [7.18989, -1.207173, 18.208176], [4.449464, 7.064073, 18.208176], [7.170803, 4.296698, 18.208176], [4.409187, -1.279971, 18.219325], [5.819725, 2.92566, 0.019806], [5.810134, 5.680385, 0.028664], [3.037098, 0.144778, 0.019806], [8.560252, 5.67694, 0.026943], [5.818851, 0.143905, 0.019806], [7.161038, 4.308416, 1.986379], [4.414784, -1.258111, 1.982657], [4.428412, 1.535219, 1.915159], [7.201608, -1.197407, 1.986379], [4.459229, 7.052354, 1.986379], [8.644477, 5.69134, 3.879476], [5.735494, 0.142059, 3.878153], [0.294201, 0.082598, 3.879476], [5.810134, 5.680385, 4.12408], [3.035252, 0.228137, 3.878153], [2.685495, -0.785527, 13.928023], [7.723777, 6.03491, 13.936848], [4.428412, 1.535219, 14.873048], [3.89649, 5.32586, 13.936848], [6.171328, 3.855965, 13.928023], [4.720063, -0.370521, 12.034013], [6.916478, -2.09147, 12.020638], [3.565166, 7.337485, 12.020638], [5.810134, 5.680385, 11.962416], [2.522671, 1.243567, 12.034013], [3.861996, 5.40915, 10.060041], [6.081287, 3.735838, 10.071475], [2.775535, -0.6654, 10.071475], [7.758271, 5.951619, 10.060041], [4.428412, 1.535219, 10.089627], [5.810134, 5.680385, 8.17157], [8.050539, 4.014906, 8.106162], [4.713132, -0.364413, 8.111759], [6.908098, -2.086909, 8.106162], [3.569728, 7.345864, 8.106162], [7.693343, 6.010555, 6.21451], [4.428412, 1.535219, 5.970863], [3.926924, 5.350215, 6.21451], [6.137521, 3.796797, 6.213035], [2.719302, -0.726359, 6.213035]]}, "relaxed_by_dft_angstrom": {"symbols": ["Pd", "Pd", "Pd", "Pd", "Pd", "Pd", "Pd", "Pd", "Pd", "Pd", "Pd", "Pd", "Pd", "Pd", "Pd", "Pd", "Pd", "Pd", "Pd", "Pd", "Pd", "Pd", "Pd", "Pd", "Pd", "Pd", "Pd", "Pd", "Pd", "Pd", "Pd", "Pd", "Pd", "Pd", "Pd", "Pd", "Pd", "Pd", "Pd", "Pd", "Pd", "Pd", "Pd", "Pd", "Pd", "Pd", "Pd", "Pd", "Pd", "Pd", "Pd", "Pd", "Pd", "Pd", "Pd", "Pd", "Pd", "Pd", "Pd", "Pd", "Pd", "Pd", "Pd", "Pd", "Pd", "Pd", "Pd", "Pd", "Pd", "Pd", "Pd", "Pd", "Pd", "Pd", "Pd", "Pd", "Pd", "Cl", "Pd", "Pd", "Pd", "Pd", "Pd", "Pd", "Pd", "Pd", "Pd", "Pd", "Pd", "Pd", "Pd", "Pd", "Pd", "Pd", "Pd", "Pd", "Pd", "Pd", "Pd", "Pd"], "cell": [[8.290332, -2.763444, 0.0], [2.763444, 8.290332, 0.0], [0.0, 0.0, 20.149965]], "positions": [[8.59866, 2.963373, 16.289327], [3.059988, 2.980967, 16.343759], [3.000257, 5.705467, 16.289327], [0.258163, 0.107065, 16.289327], [8.573578, 0.153497, 16.045204], [9.9553, 4.298663, 18.266151], [4.446898, 4.352509, 18.22285], [7.245702, 1.516732, 18.22285], [1.611122, 1.553706, 18.22285], [1.666406, 4.276449, 18.206529], [0.277654, 0.166657, 0.026121], [8.573578, 0.153497, 0.031221], [8.579169, 2.903781, 0.026121], [3.040609, 2.928212, 0.020918], [3.059849, 5.685977, 0.026121], [1.633354, 1.54933, 1.982438], [1.656161, 4.268276, 1.989241], [9.9553, 4.298663, 1.925461], [4.442522, 4.330277, 1.982438], [7.223469, 1.521108, 1.982438], [3.119734, 2.927197, 3.877714], [2.976907, 5.670333, 3.881729], [5.82039, 2.843896, 3.877714], [8.573578, 0.153497, 4.124512], [8.563526, 2.986724, 3.881729], [8.233544, 2.053215, 13.934054], [2.143474, 3.267619, 13.934126], [9.9553, 4.298663, 14.175531], [6.713349, -0.197181, 13.934126], [0.623279, 1.017223, 13.934054], [1.943968, 5.161364, 12.024729], [4.141034, 3.446369, 12.026932], [6.339561, 1.822597, 12.026932], [8.573578, 0.153497, 11.969486], [8.054556, 4.019662, 12.024729], [6.629845, -0.119694, 10.070837], [0.554664, 0.97016, 10.063592], [8.302159, 2.100278, 10.063592], [2.226978, 3.190132, 10.070837], [9.9553, 4.298663, 10.06541], [8.573578, 0.153497, 8.171436], [2.527999, 1.251367, 8.111507], [1.948429, 5.158181, 8.106708], [4.144559, 3.435631, 8.111507], [6.328824, 1.819071, 8.111507], [2.168216, 3.244164, 6.214145], [9.9553, 4.298663, 5.967944], [6.688607, -0.173726, 6.214145], [0.611875, 1.03447, 6.215562], [8.244948, 2.035968, 6.215562], [2.982664, 0.166796, 16.343759], [8.62001, 5.655303, 16.289327], [5.796835, 0.089471, 16.343759], [5.874159, 2.903642, 16.343759], [5.810134, 5.680385, 16.045204], [4.428412, 1.535219, 18.276167], [7.190417, -1.206011, 18.206529], [4.450625, 7.063546, 18.206529], [7.169642, 4.297224, 18.206529], [4.409925, -1.282071, 18.22285], [5.821404, 2.923022, 0.020918], [5.810134, 5.680385, 0.031221], [3.035419, 0.147416, 0.020918], [8.560418, 5.674793, 0.026121], [5.816214, 0.142226, 0.020918], [7.161468, 4.30747, 1.989241], [4.414301, -1.259838, 1.982438], [4.428412, 1.535219, 1.917762], [7.200662, -1.197838, 1.989241], [4.458799, 7.0533, 1.989241], [8.64336, 5.690437, 3.881729], [5.737089, 0.143241, 3.877714], [0.293298, 0.083715, 3.881729], [5.810134, 5.680385, 4.124512], [3.036434, 0.226542, 3.877714], [2.696012, -0.749718, 13.934126], [7.709851, 6.020418, 13.934054], [4.428412, 1.535219, 14.770524], [3.910416, 5.340352, 13.934054], [6.160811, 3.820156, 13.934126], [4.715789, -0.37593, 12.026932], [6.912855, -2.090926, 12.024729], [3.565711, 7.341108, 12.024729], [5.810134, 5.680385, 11.969486], [2.517262, 1.247842, 12.026932], [3.863352, 5.408967, 10.063592], [6.083325, 3.736653, 10.070837], [2.773498, -0.666215, 10.070837], [7.756915, 5.951804, 10.063592], [4.428412, 1.535219, 10.088014], [5.810134, 5.680385, 8.171436], [8.051374, 4.015202, 8.106708], [4.712264, -0.365193, 8.111507], [6.908394, -2.087743, 8.106708], [3.568893, 7.345568, 8.106708], [7.692604, 6.009015, 6.215562], [4.428412, 1.535219, 5.971218], [3.927663, 5.351755, 6.215562], [6.137356, 3.795415, 6.214145], [2.719467, -0.724977, 6.214145]]}}, {"cell": "Σ5(100) twist boundary with one Cl", "site": "interstitial, with like sites only 2.42 Å apart, 6 neighbours at 2.33–2.66 Å and the next at 3.10", "energy_from_the_grain_eV": -0.612, "k_mesh": [4, 4, 2], "energy_eV": -699648.7842480228, "stress_GPa": [[-0.1976, -0.008, 0.0049], [-0.008, -0.0545, 0.2427], [0.0049, 0.2427, -2.0903]], "total_site_moment_bohr_magnetons": 0.0, "start_made_by": "relaxation in the learned potential PET-OMat", "start_angstrom": {"symbols": ["Pd", "Pd", "Pd", "Pd", "Pd", "Pd", "Pd", "Pd", "Pd", "Pd", "Pd", "Pd", "Pd", "Pd", "Pd", "Pd", "Pd", "Pd", "Pd", "Pd", "Pd", "Pd", "Pd", "Pd", "Pd", "Pd", "Pd", "Pd", "Pd", "Pd", "Pd", "Pd", "Pd", "Pd", "Pd", "Pd", "Pd", "Pd", "Pd", "Pd", "Pd", "Pd", "Pd", "Pd", "Pd", "Pd", "Pd", "Pd", "Pd", "Pd", "Pd", "Pd", "Pd", "Pd", "Pd", "Pd", "Pd", "Pd", "Pd", "Pd", "Pd", "Pd", "Pd", "Pd", "Pd", "Pd", "Pd", "Pd", "Pd", "Pd", "Pd", "Pd", "Pd", "Pd", "Pd", "Pd", "Pd", "Pd", "Pd", "Pd", "Pd", "Pd", "Pd", "Pd", "Pd", "Pd", "Pd", "Pd", "Pd", "Pd", "Pd", "Pd", "Pd", "Pd", "Pd", "Pd", "Pd", "Pd", "Pd", "Pd", "Cl"], "cell": [[8.290332, -2.763444, 0.0], [2.763444, 8.290332, 0.0], [0.0, 0.0, 20.149965]], "positions": [[8.576161, 3.054553, 16.265149], [3.143577, 2.989414, 16.284291], [2.996326, 5.733078, 16.286449], [0.317998, 0.133889, 16.292955], [8.596326, 0.194669, 16.042217], [9.969095, 4.363983, 18.230091], [4.455967, 4.391639, 18.177028], [7.251193, 1.597895, 18.165116], [1.65523, 1.609373, 18.171995], [1.666208, 4.343275, 18.165158], [0.287124, 0.224681, -0.017282], [8.586922, 0.250244, -0.03568], [8.588387, 2.999319, -0.002846], [3.053129, 2.986013, -0.062156], [3.041191, 5.760176, -0.007898], [1.683346, 1.608961, 1.858245], [1.648964, 4.333594, 1.923096], [9.890889, 4.358166, 2.030601], [4.388816, 4.357308, 1.892302], [7.285631, 1.69976, 2.026278], [3.022578, 2.790957, 3.836316], [1.863276, 5.054637, 4.429352], [5.598661, 2.984519, 3.847577], [8.540692, 0.117276, 4.122652], [8.039569, 3.705904, 4.280074], [8.258473, 2.021265, 13.96195], [2.177699, 3.225427, 13.954543], [9.973916, 4.299465, 14.195705], [6.704839, -0.207084, 13.966703], [0.630156, 1.020474, 13.950215], [1.96456, 5.137274, 12.072819], [4.15721, 3.41949, 12.070227], [6.342322, 1.793384, 12.078456], [8.585566, 0.134843, 12.011928], [8.0673, 3.984676, 12.06332], [6.635972, -0.145777, 10.132179], [0.572483, 0.950108, 10.128587], [8.311037, 2.059754, 10.118564], [2.242782, 3.169522, 10.114474], [9.969723, 4.260278, 10.111731], [8.573403, 0.120317, 8.22048], [2.537726, 1.225829, 8.182931], [1.963004, 5.11129, 8.145508], [4.167887, 3.421278, 8.159473], [6.338845, 1.760328, 8.157594], [2.204435, 3.126243, 6.283579], [9.953694, 4.356143, 6.171916], [6.657786, -0.248904, 6.220989], [0.605853, 0.995627, 6.27108], [8.222557, 1.946546, 6.23953], [3.053658, 0.27591, 16.280506], [8.67995, 5.762192, 16.272057], [5.76452, 0.208797, 16.284384], [5.836677, 2.902756, 16.289619], [5.83194, 5.718714, 16.045607], [4.457859, 1.590454, 18.22521], [7.229779, -1.130566, 18.172372], [4.477264, 7.106147, 18.179424], [7.189433, 4.374787, 18.168688], [4.449087, -1.204481, 18.165066], [5.843916, 2.983571, -0.031509], [5.843922, 5.732296, -0.040986], [3.086437, 0.195524, -0.05792], [8.608268, 5.753686, -0.014051], [5.869699, 0.227134, -0.029367], [7.152927, 4.413022, 1.917035], [4.536362, -1.185399, 1.935436], [4.459177, 1.584448, 1.828902], [7.270677, -1.079583, 1.922479], [4.53663, 7.141593, 1.839688], [8.931112, 6.123748, 4.051985], [5.815116, 0.394133, 3.85908], [0.473798, 0.198617, 3.834619], [6.196824, 5.759572, 4.143814], [3.182615, 0.216673, 3.85618], [2.730714, -0.739771, 13.967222], [7.701754, 5.982617, 13.947252], [4.443968, 1.535864, 14.203893], [3.942816, 5.32615, 13.96796], [6.158228, 3.784066, 13.949142], [4.723081, -0.388756, 12.078908], [6.919752, -2.114342, 12.065944], [3.58155, 7.320509, 12.07317], [5.818809, 5.659288, 12.00965], [2.54096, 1.231186, 12.072046], [3.877105, 5.379986, 10.11704], [6.09281, 3.702003, 10.118953], [2.785072, -0.688994, 10.126677], [7.75947, 5.921193, 10.124332], [4.441996, 1.51227, 10.125386], [5.812909, 5.656791, 8.226054], [8.040924, 3.945896, 8.186367], [4.724902, -0.39835, 8.181963], [6.919943, -2.098706, 8.207784], [3.599285, 7.322484, 8.172563], [7.715183, 5.931898, 6.340152], [4.450202, 1.509264, 6.034262], [3.949599, 5.333812, 6.243305], [6.123795, 3.727737, 6.267125], [2.786487, -0.698415, 6.267866], [1.105409, -2.150281, 3.93438]]}, "relaxed_by_dft_angstrom": {"symbols": ["Pd", "Pd", "Pd", "Pd", "Pd", "Pd", "Pd", "Pd", "Pd", "Pd", "Pd", "Pd", "Pd", "Pd", "Pd", "Pd", "Pd", "Pd", "Pd", "Pd", "Pd", "Pd", "Pd", "Pd", "Pd", "Pd", "Pd", "Pd", "Pd", "Pd", "Pd", "Pd", "Pd", "Pd", "Pd", "Pd", "Pd", "Pd", "Pd", "Pd", "Pd", "Pd", "Pd", "Pd", "Pd", "Pd", "Pd", "Pd", "Pd", "Pd", "Pd", "Pd", "Pd", "Pd", "Pd", "Pd", "Pd", "Pd", "Pd", "Pd", "Pd", "Pd", "Pd", "Pd", "Pd", "Pd", "Pd", "Pd", "Pd", "Pd", "Pd", "Pd", "Pd", "Pd", "Pd", "Pd", "Pd", "Pd", "Pd", "Pd", "Pd", "Pd", "Pd", "Pd", "Pd", "Pd", "Pd", "Pd", "Pd", "Pd", "Pd", "Pd", "Pd", "Pd", "Pd", "Pd", "Pd", "Pd", "Pd", "Pd", "Cl"], "cell": [[8.290332, -2.763444, 0.0], [2.763444, 8.290332, 0.0], [0.0, 0.0, 20.149965]], "positions": [[8.578274, 3.053711, 16.26371], [3.147961, 2.990133, 16.283068], [2.997776, 5.736964, 16.287433], [0.316466, 0.136102, 16.293482], [8.598157, 0.191801, 16.040875], [9.966097, 4.364837, 18.226981], [4.457716, 4.391394, 18.17358], [7.249703, 1.598806, 18.163257], [1.656323, 1.613121, 18.168699], [1.665649, 4.34417, 18.162329], [0.284244, 0.229262, -0.027108], [8.58558, 0.251725, -0.040037], [8.58279, 2.999159, -0.002314], [3.056121, 2.98834, -0.062654], [3.035659, 5.756904, -0.011259], [1.681226, 1.607676, 1.860089], [1.645985, 4.322128, 1.920649], [9.89338, 4.356285, 2.027007], [4.388103, 4.364238, 1.901194], [7.287719, 1.696137, 2.038299], [3.00701, 2.779631, 3.846405], [1.855303, 5.060621, 4.421125], [5.596651, 2.989903, 3.850499], [8.544458, 0.087917, 4.121143], [8.03787, 3.719466, 4.302371], [8.258542, 2.020911, 13.961799], [2.17792, 3.223893, 13.954525], [9.975275, 4.302618, 14.193177], [6.703882, -0.20672, 13.965999], [0.628016, 1.023027, 13.949027], [1.965274, 5.137952, 12.074171], [4.159054, 3.420957, 12.06891], [6.341665, 1.792867, 12.079781], [8.585445, 0.136883, 12.011676], [8.065885, 3.984344, 12.063897], [6.634527, -0.147171, 10.133901], [0.575755, 0.951116, 10.131093], [8.309271, 2.05842, 10.119857], [2.244819, 3.173827, 10.111437], [9.968776, 4.262222, 10.115244], [8.572551, 0.11668, 8.223851], [2.542179, 1.227624, 8.181037], [1.957283, 5.113475, 8.150144], [4.170853, 3.428454, 8.161794], [6.341569, 1.758218, 8.155222], [2.209528, 3.129208, 6.300898], [9.96364, 4.349656, 6.184263], [6.663056, -0.246305, 6.22516], [0.606322, 0.987434, 6.273256], [8.228732, 1.950742, 6.24382], [3.054364, 0.274705, 16.281588], [8.680921, 5.760259, 16.269817], [5.76572, 0.210467, 16.281971], [5.839128, 2.902147, 16.287034], [5.832143, 5.716263, 16.045767], [4.459585, 1.592185, 18.222902], [7.228636, -1.127227, 18.169452], [4.475389, 7.106076, 18.180246], [7.19063, 4.371983, 18.166965], [4.448599, -1.205482, 18.158497], [5.840868, 2.985694, -0.024848], [5.850047, 5.729401, -0.047029], [3.08608, 0.199969, -0.066722], [8.607739, 5.753181, -0.01612], [5.866238, 0.226591, -0.027142], [7.157585, 4.411259, 1.922353], [4.527649, -1.185486, 1.936388], [4.45836, 1.58259, 1.832432], [7.269705, -1.085185, 1.917729], [4.535997, 7.160347, 1.814629], [8.921866, 6.12828, 4.045794], [5.821353, 0.397248, 3.860786], [0.466127, 0.177059, 3.846643], [6.199889, 5.767333, 4.15474], [3.182207, 0.207009, 3.855231], [2.728689, -0.736944, 13.968244], [7.698976, 5.982825, 13.947536], [4.444168, 1.538948, 14.202516], [3.942454, 5.325336, 13.968825], [6.156352, 3.785875, 13.947797], [4.720447, -0.385862, 12.080973], [6.918026, -2.113711, 12.067804], [3.581537, 7.322103, 12.074957], [5.817968, 5.6618, 12.010607], [2.540875, 1.235332, 12.070945], [3.878024, 5.382286, 10.117265], [6.094614, 3.702953, 10.117929], [2.78393, -0.685362, 10.128201], [7.757609, 5.926466, 10.127969], [4.441863, 1.51556, 10.124568], [5.815043, 5.663165, 8.22701], [8.040202, 3.950933, 8.194449], [4.724972, -0.397353, 8.181241], [6.92365, -2.098241, 8.212601], [3.601378, 7.321504, 8.172767], [7.734294, 5.920545, 6.349106], [4.452915, 1.513108, 6.034972], [3.942873, 5.346091, 6.233755], [6.114108, 3.732019, 6.285279], [2.792806, -0.698616, 6.271036], [1.110216, -2.197971, 3.86306]]}}], "run_times": ["r²SCAN equation of state in the DFT code (1 atoms): 6 s on 16 vCPUs (AMD EPYC).", "vibrations with the learned potential PET-OMat (108 atoms): 68 s on 16 vCPUs (Intel Xeon).", "search for sites, and vibrations, with the learned potential PET-OMat, 4 runs (88 to 108 atoms): 155 to 368 s each on 16 vCPUs (AMD EPYC).", "r²SCAN relaxation, 16 runs (88 to 108 atoms): 25 to 657 s each on 16 vCPUs (AMD EPYC, Intel Xeon).", "search for the boundary's structure with the learned potential PET-OMat, 3 runs (88 to 100 atoms): 54 to 67 s each on 16 vCPUs (AMD EPYC, Intel Xeon)."]}